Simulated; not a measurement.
{"series": "On fluorides and fluorinated surfaces, a metal atom takes 1 Br in exchange for the surface's halide", "what_changes": "the surface", "about": "These values are gathered from the members' own records, and the series may have further members that aren't given here. A pair of members is compared in the methods that have both. The methods disagree on it if two put it in opposite orders, each by more than any stated margin, and it's otherwise too close to tell if one is within that margin. Signs are counted likewise. A percentage is null where the mean size is within the margin. Agreement between methods doesn't show that they're right.", "quantities": [{"quantity": "the energy to take up the last ligand from its acid, in eV", "methods_and_checks": ["A model of a step in thermal atomic layer etching. Materials and reagents are varied systematically, so this pair needn't be a known or workable etch. Each value is the energy of its equation's right side less the left, so a large positive one is a very unfavourable step. What isn't in square brackets is a gas. Each gas is the one written molecule, though some would condense or form dimers, as those of Al and Ga do strongly. Plane-wave PAW DFT, with no zero-point terms. Learned potentials proposed the structures, r²SCAN+rVV10 converged them, and any other method is a single point on those. RPBE has no dispersion term, so can put a state that dispersion binds, as it does a large adsorbed molecule, far too high. This sort missed our check against the temperatures at which chlorosilanes and TiCl₄ begin to etch fluoride powders, which tests only an order. Over 17 cases, the energy of an atom's whole removal from one flat face in r²SCAN+rVV10 put 28 of 38 like pairs (74%) in the measured order, where the mark was 75% and chance gives 50%. Those cases rest on seven slabs, and no other ligand or sort of surface was tested. With two or more ligands on the atom, one search alone can miss a far lower form. "], "members": [{"member": "CaF₂(111)", "note": "[surface] + HBr → [Ca with 1 Br] + HF.", "r²SCAN+rVV10": -0.27, "HSE06-D3(BJ)": -0.45, "RPBE": -0.01, "ωB97M-V": -0.28}, {"member": "CdF₂(111)", "note": "[surface] + HBr → [Cd with 1 Br] + HF.", "HSE06-D3(BJ)": -1.22, "rev-vdW-DF2": -0.98, "RPBE": -0.73, "ωB97M-V": -1.01}, {"member": "FeF₃(01-12) at its fivefold site", "note": "[surface] + HBr → [Fe with 1 Br] + HF. HSE06-D3(BJ) is less sure here.", "r²SCAN+rVV10": -0.27, "HSE06-D3(BJ)": -0.19, "rev-vdW-DF2": -0.24, "RPBE": 0.06, "ωB97M-V": -0.23}, {"member": "GaF₃(01-12) at its fivefold site", "note": "[surface] + HBr → [Ga with 1 Br] + HF.", "r²SCAN+rVV10": -0.24, "HSE06-D3(BJ)": -0.32, "rev-vdW-DF2": -0.26, "RPBE": 0.02, "ωB97M-V": -0.26}, {"member": "GaF₃(01-12) at its sixfold site", "note": "[surface] + HBr → [Ga with 1 Br] + HF.", "r²SCAN+rVV10": -0.32, "HSE06-D3(BJ)": -0.45, "rev-vdW-DF2": -0.36, "RPBE": -0.21, "ωB97M-V": -0.37}, {"member": "GaF₃(01-12) with one added GaF₃ unit", "note": "[surface] + HBr → [Ga with 1 Br] + HF."}, {"member": "GaN(0001), with three F for every four top Ga atoms", "note": "[surface] + HBr → [Ga with 1 Br] + HF. With 1 Br, 1 of the surface's own F has gone to a new site, and that state's energy includes this, on which the methods can differ much. With 1 Br, a ligand is mainly bonded to a neighbouring Ga atom. Its own record lists a doubt.", "r²SCAN+rVV10": -0.69, "HSE06-D3(BJ)": -0.94, "rev-vdW-DF2": -0.7, "RPBE": -0.5, "ωB97M-V": -0.7}, {"member": "HfF₄(100)", "note": "[surface] + HBr → [Hf with 1 Br] + HF.", "r²SCAN+rVV10": 0.24, "rev-vdW-DF2": 0.27, "RPBE": 0.4, "ωB97M-V": 0.23}, {"member": "HfF₄(100) with one added HfF₄ unit", "note": "[surface] + HBr → [Hf with 1 Br] + HF. It starts from a rebuilt surface, 0.09 eV below the prepared one in r²SCAN+rVV10, in which the Hf atom has 6 F as neighbours. HSE06-D3(BJ), rev-vdW-DF2 and above all RPBE put the prepared surface below the rebuilt one, which shifts their values wherever only one side is rebuilt.", "r²SCAN+rVV10": 0.23, "rev-vdW-DF2": 0.26, "ωB97M-V": 0.23}, {"member": "InF₃(01-12)", "note": "[surface] + HBr → [In with 1 Br] + HF.", "r²SCAN+rVV10": -0.5, "HSE06-D3(BJ)": -0.66, "rev-vdW-DF2": -0.54, "RPBE": -0.37, "ωB97M-V": -0.51}, {"member": "LaF₃(0001)", "note": "[surface] + HBr → [La with 1 Br] + HF.", "r²SCAN+rVV10": -0.23, "HSE06-D3(BJ)": -0.42, "rev-vdW-DF2": -0.14, "RPBE": 0.05, "ωB97M-V": -0.29}, {"member": "LiF(100)", "note": "[surface] + HBr → [Li with 1 Br] + HF.", "HSE06-D3(BJ)": 0.06, "rev-vdW-DF2": 0.42, "RPBE": 0.48, "ωB97M-V": 0.28}, {"member": "MgF₂(110)", "note": "No reliable value was found."}, {"member": "NiF₂(110)", "note": "No reliable value was found."}, {"member": "ScF₃(100) at its fivefold site", "note": "[surface] + HBr → [Sc with 1 Br] + HF. Its own record lists a doubt.", "r²SCAN+rVV10": -0.04, "HSE06-D3(BJ)": -0.08, "rev-vdW-DF2": 0.08, "RPBE": 0.28, "ωB97M-V": -0.09}, {"member": "ScF₃(100) at its sixfold site", "note": "[surface] + HBr → [Sc with 1 Br] + HF. Its own record lists a doubt.", "r²SCAN+rVV10": -0.04, "HSE06-D3(BJ)": -0.08, "rev-vdW-DF2": 0.08, "RPBE": 0.28, "ωB97M-V": -0.09}, {"member": "SnF₄(001)", "note": "[surface] + HBr → [Sn with 1 Br] + HF.", "r²SCAN+rVV10": -0.48, "HSE06-D3(BJ)": -0.65, "rev-vdW-DF2": -0.53, "RPBE": -0.37, "ωB97M-V": -0.56}, {"member": "SrF₂(111)", "note": "[surface] + HBr → [Sr with 1 Br] + HF.", "HSE06-D3(BJ)": -0.5, "rev-vdW-DF2": -0.19, "RPBE": -0.07, "ωB97M-V": -0.34}, {"member": "YF₃(010)", "note": "[surface] + HBr → [Y with 1 Br] + HF.", "r²SCAN+rVV10": 0.07, "HSE06-D3(BJ)": -0.09, "ωB97M-V": 0.03}, {"member": "ZnF₂(110)", "note": "[surface] + HBr → [Zn with 1 Br] + HF.", "r²SCAN+rVV10": -0.42, "HSE06-D3(BJ)": -0.5, "rev-vdW-DF2": -0.44, "RPBE": -0.2, "ωB97M-V": -0.45}, {"member": "ZnF₂(110) with one added ZnF₂ unit", "note": "[surface] + HBr → [Zn with 1 Br] + HF.", "r²SCAN+rVV10": -0.56, "HSE06-D3(BJ)": -0.73, "rev-vdW-DF2": -0.59, "ωB97M-V": -0.58}, {"member": "amorphous AlF₃", "note": "[surface] + HBr → [Al with 1 Br] + HF. Its own record lists a doubt.", "r²SCAN+rVV10": 0.36, "HSE06-D3(BJ)": 0.24, "rev-vdW-DF2": 0.37, "RPBE": 0.37, "ωB97M-V": 0.32}, {"member": "amorphous AlOF", "note": "[surface] + HBr → [Al with 1 Br] + HF. It starts from a rebuilt surface, 0.21 eV below the prepared one in r²SCAN+rVV10, in which the Al atom has 4 F and 2 O as neighbours. An O and an F have also traded sites about 5 Å from that atom, which gives 0.05 eV of that gain. With 1 Br, 1 of the surface's own O has changed site. That state's energy includes this, on which the methods can differ much. Its own record lists a doubt.", "r²SCAN+rVV10": 0.27, "HSE06-D3(BJ)": 0.11, "RPBE": 0.45, "ωB97M-V": 0.25}, {"member": "amorphous Al₂O₃ with 7.2 F per nm²", "note": "[surface] + HBr → [Al with 1 Br] + HF. The whole face can rebuild to a lower form. Its own record lists a doubt.", "r²SCAN+rVV10": 0.25, "HSE06-D3(BJ)": 0.09, "rev-vdW-DF2": 0.27, "ωB97M-V": 0.21}, {"member": "amorphous HfF₄", "note": "[surface] + HBr → [Hf with 1 Br] + HF. Its own record lists a doubt.", "r²SCAN+rVV10": 0.17, "HSE06-D3(BJ)": 0.06, "rev-vdW-DF2": 0.22, "ωB97M-V": 0.17}, {"member": "amorphous HfOF₂", "note": "[surface] + HBr → [Hf with 1 Br] + HF. It starts from a rebuilt surface, 0.24 eV below the prepared one in r²SCAN+rVV10, in which the Hf atom has moved 2.1 Å and has 6 F and 1 O as neighbours. Its own record lists a doubt.", "r²SCAN+rVV10": 0.25, "rev-vdW-DF2": 0.28, "ωB97M-V": 0.24}, {"member": "amorphous HfO₂ with 6.7 F per nm²", "note": "[surface] + HBr → [Hf with 1 Br] + HF. It starts from a rebuilt surface, 0.21 eV below the prepared one in r²SCAN+rVV10, in which the Hf atom has 5 F and 1 O as neighbours. An O and an F beside that atom have traded sites. The whole face can rebuild to a lower form. Its own record lists a doubt.", "r²SCAN+rVV10": 0.17, "HSE06-D3(BJ)": -0.06, "rev-vdW-DF2": 0.16, "RPBE": 0.26}, {"member": "amorphous SiO₂ with 4.1 F per nm²", "note": "[surface] + HBr → [Si with 1 Br] + HF. The whole face can rebuild to a lower form. Its own record lists a doubt.", "r²SCAN+rVV10": 0.66, "HSE06-D3(BJ)": 0.52, "rev-vdW-DF2": 0.6, "RPBE": 0.6, "ωB97M-V": 0.62}, {"member": "amorphous ZrF₄", "note": "[surface] + HBr → [Zr with 1 Br] + HF. Its own record lists a doubt.", "r²SCAN+rVV10": 0.24, "rev-vdW-DF2": 0.28, "RPBE": 0.36, "ωB97M-V": 0.28}, {"member": "fluorinated bixbyite In₂O₃(111), with 3.4 F per nm²", "note": "[surface] + HBr → [In with 1 Br] + HF.", "HSE06-D3(BJ)": -0.82, "rev-vdW-DF2": -0.54, "ωB97M-V": -0.6}, {"member": "fluorinated monoclinic HfO₂(-111), with 18.3 F per nm²", "note": "[surface] + HBr → [Hf with 1 Br] + HF. It starts from a rebuilt surface, 1.19 eV below the prepared one in r²SCAN+rVV10, in which the Hf atom has already come out onto the surface, 6.3 Å from its site, and has 6 F as neighbours. An O and an F have also traded sites 8 Å from that atom, which gives 0.2 eV of that gain. The whole face can rebuild to a lower form. Its own record lists a doubt.", "r²SCAN+rVV10": 0.22, "HSE06-D3(BJ)": 0.1, "rev-vdW-DF2": 0.27, "RPBE": 0.34, "ωB97M-V": 0.2}, {"member": "fluorinated monoclinic ZrO₂(-111), with 18.0 F per nm²", "note": "[surface] + HBr → [Zr with 1 Br] + HF. It starts from a rebuilt surface, 0.85 eV below the prepared one in r²SCAN+rVV10, in which the Zr atom has already come out onto the surface, 6.4 Å from its site, and has 6 F as neighbours. An O and an F have also traded sites 8 Å from that atom, which gives 0.2 eV of that gain. The whole face can rebuild to a lower form. Its own record lists a doubt.", "r²SCAN+rVV10": 0.21, "HSE06-D3(BJ)": 0.1, "rev-vdW-DF2": 0.26, "RPBE": 0.35, "ωB97M-V": 0.23}, {"member": "fluorinated rutile SnO₂(110), with 9.3 F per nm²", "note": "[surface] + HBr → [Sn with 1 Br] + HF. Its own record lists a doubt.", "r²SCAN+rVV10": -0.37, "HSE06-D3(BJ)": -0.58, "rev-vdW-DF2": -0.41, "RPBE": -0.19}, {"member": "fluorinated wurtzite ZnO(10-10), with 11.9 F per nm²", "note": "[surface] + HBr → [Zn with 1 Br] + HF. The whole face can rebuild to a lower form.", "r²SCAN+rVV10": -0.77, "rev-vdW-DF2": -0.72, "ωB97M-V": -0.76}, {"member": "fluorinated α-Al₂O₃(0001), with 10.2 F per nm²", "note": "[surface] + HBr → [Al with 1 Br] + HF. It starts from a rebuilt surface, 0.97 eV below the prepared one in r²SCAN+rVV10, in which the Al atom has moved 5.5 Å and has 3 F and 3 O as neighbours. Its own record lists a doubt.", "r²SCAN+rVV10": 0.17, "HSE06-D3(BJ)": -0.06, "rev-vdW-DF2": 0.14}, {"member": "fluorinated α-Al₂O₃(0001), with 15.3 F per nm²", "note": "[surface] + HBr → [Al with 1 Br] + HF. Its own record lists a doubt.", "r²SCAN+rVV10": 1.44, "HSE06-D3(BJ)": 1.17, "rev-vdW-DF2": 1.4, "RPBE": 1.62, "ωB97M-V": 1.33}, {"member": "fluorinated β-Ga₂O₃(010), with 11.6 F per nm²", "note": "[surface] + HBr → [Ga with 1 Br] + HF. The whole face can rebuild to a lower form.", "r²SCAN+rVV10": -0.59, "HSE06-D3(BJ)": -0.79, "rev-vdW-DF2": -0.59, "RPBE": -0.39, "ωB97M-V": -0.58}, {"member": "α-AlF₃(01-12) at its fivefold site", "note": "[surface] + HBr → [Al with 1 Br] + HF. With 1 Br, 1 of the surface's own F has gone to a new site, and that state's energy includes this, on which the methods can differ much. By a learned potential, the surface with 1 Br on its Al atom and 1 F fewer is metastable by about 0.7 eV.", "r²SCAN+rVV10": 1.05, "rev-vdW-DF2": 1.02, "RPBE": 1.24, "ωB97M-V": 0.99}, {"member": "α-AlF₃(01-12) at its sixfold site", "note": "[surface] + HBr → [Al with 1 Br] + HF.", "HSE06-D3(BJ)": 0.24, "RPBE": 0.48}, {"member": "α-AlF₃(01-12) with one added AlF₃ unit", "note": "[surface] + HBr → [Al with 1 Br] + HF.", "r²SCAN+rVV10": 0.36, "HSE06-D3(BJ)": 0.23, "rev-vdW-DF2": 0.36, "RPBE": 0.34, "ωB97M-V": 0.32}, {"member": "α-AlF₃(11-20)", "note": "[surface] + HBr → [Al with 1 Br] + HF.", "r²SCAN+rVV10": 0.27, "rev-vdW-DF2": 0.29, "RPBE": 0.42, "ωB97M-V": 0.23}, {"member": "α-cristobalite SiO₂(101) with 4.9 F per nm²", "note": "[surface] + HBr → [Si with 1 Br] + HF.", "r²SCAN+rVV10": 0.61, "HSE06-D3(BJ)": 0.45, "RPBE": 0.6}, {"member": "β-PbF₂(111)", "note": "[surface] + HBr → [Pb with 1 Br] + HF. With 1 Br, 1 of the surface's own F has gone to a new site, and that state's energy includes this, on which the methods can differ much. With a first anionic ligand this site rebuilds locally, which in three cases gained only 0.1 to 0.2 eV in r²SCAN+rVV10. The other methods probably differ mostly over that, and not over the exchange. The vacancy rebuilds likewise. The whole face can rebuild to a lower form. Its own record lists a doubt.", "r²SCAN+rVV10": -0.65, "HSE06-D3(BJ)": -0.52, "rev-vdW-DF2": -0.09, "RPBE": 0.6, "ωB97M-V": -0.62}, {"member": "β-Si₃N₄(0001) with 6.0 F and 6.0 NH per nm²", "note": "[surface] + HBr → [Si with 1 Br] + HF. Its own record lists a doubt.", "r²SCAN+rVV10": 0.73, "HSE06-D3(BJ)": 0.5, "rev-vdW-DF2": 0.66, "RPBE": 0.79, "ωB97M-V": 0.68}, {"member": "β-ZrF₄(-111)", "note": "[surface] + HBr → [Zr with 1 Br] + HF.", "r²SCAN+rVV10": 0.27, "HSE06-D3(BJ)": 0.17, "rev-vdW-DF2": 0.3, "RPBE": 0.37}, {"member": "β-ZrF₄(100)", "note": "[surface] + HBr → [Zr with 1 Br] + HF.", "r²SCAN+rVV10": 0.24, "HSE06-D3(BJ)": 0.14, "rev-vdW-DF2": 0.28, "RPBE": 0.42, "ωB97M-V": 0.28}, {"member": "β-ZrF₄(100) with one added ZrF₄ unit", "note": "[surface] + HBr → [Zr with 1 Br] + HF. It starts from a rebuilt surface, 0.06 eV below the prepared one in r²SCAN+rVV10, in which the Zr atom has 6 F as neighbours. HSE06-D3(BJ), rev-vdW-DF2 and above all RPBE put the prepared surface below the rebuilt one, which shifts their values wherever only one side is rebuilt.", "r²SCAN+rVV10": 0.24, "rev-vdW-DF2": 0.28, "ωB97M-V": 0.29}]}, {"quantity": "the energy for the atom to leave with its ligands, in eV", "methods_and_checks": ["A model of a step in thermal atomic layer etching. Materials and reagents are varied systematically, so this pair needn't be a known or workable etch. Each value is the energy of its equation's right side less the left, so a large positive one is a very unfavourable step. What isn't in square brackets is a gas. Each gas is the one written molecule, though some would condense or form dimers, as those of Al and Ga do strongly. Plane-wave PAW DFT, with no zero-point terms. Learned potentials proposed the structures, r²SCAN+rVV10 converged them, and any other method is a single point on those. RPBE has no dispersion term, so can put a state that dispersion binds, as it does a large adsorbed molecule, far too high. This sort missed our check against the temperatures at which chlorosilanes and TiCl₄ begin to etch fluoride powders, which tests only an order. Over 17 cases, the energy of an atom's whole removal from one flat face in r²SCAN+rVV10 put 28 of 38 like pairs (74%) in the measured order, where the mark was 75% and chance gives 50%. Those cases rest on seven slabs, and no other ligand or sort of surface was tested. With two or more ligands on the atom, one search alone can miss a far lower form. "], "members": [{"member": "CaF₂(111)", "note": "[Ca with 1 Br] → [vacancy] + CaFBr.", "r²SCAN+rVV10": 6.43, "HSE06-D3(BJ)": 6.44, "rev-vdW-DF2": 5.81, "RPBE": 4.45, "ωB97M-V": 6.51}, {"member": "CdF₂(111)", "note": "[Cd with 1 Br] → [vacancy] + CdFBr.", "r²SCAN+rVV10": 4.72, "HSE06-D3(BJ)": 4.24, "rev-vdW-DF2": 3.74, "RPBE": 2.12, "ωB97M-V": 4.6}, {"member": "FeF₃(01-12) at its fivefold site", "note": "[Fe with 1 Br] → [vacancy] + FeF₂Br. In r²SCAN+rVV10 the vacancy can heal by 0.5 eV. HSE06-D3(BJ) is less sure here.", "r²SCAN+rVV10": 4.74, "HSE06-D3(BJ)": 4.12, "rev-vdW-DF2": 3.67, "RPBE": 2.03, "ωB97M-V": 4.77}, {"member": "GaF₃(01-12) at its fivefold site", "note": "[Ga with 1 Br] → [vacancy] + GaF₂Br. In r²SCAN+rVV10 the vacancy can heal by 1.1 eV.", "r²SCAN+rVV10": 4.43, "HSE06-D3(BJ)": 3.92, "rev-vdW-DF2": 3.44, "RPBE": 1.71, "ωB97M-V": 4.23}, {"member": "GaF₃(01-12) at its sixfold site", "note": "[Ga with 1 Br] → [vacancy] + GaF₂Br. In r²SCAN+rVV10 the vacancy can heal by 1.0 eV.", "r²SCAN+rVV10": 4.42, "HSE06-D3(BJ)": 3.93, "rev-vdW-DF2": 3.42, "RPBE": 1.72, "ωB97M-V": 4.19}, {"member": "GaF₃(01-12) with one added GaF₃ unit", "note": "[Ga with 1 Br] → [vacancy] + GaF₂Br.", "r²SCAN+rVV10": 2.86, "HSE06-D3(BJ)": 2.42, "rev-vdW-DF2": 2.08, "RPBE": 0.86, "ωB97M-V": 2.71}, {"member": "HfF₄(100)", "note": "[Hf with 1 Br] → [vacancy] + HfF₃Br.", "r²SCAN+rVV10": 3.58, "HSE06-D3(BJ)": 3.21, "rev-vdW-DF2": 2.64, "RPBE": 0.62, "ωB97M-V": 3.63}, {"member": "HfF₄(100) with one added HfF₄ unit", "note": "[Hf with 1 Br] → [vacancy] + HfF₃Br. It starts from a rebuilt surface, 0.09 eV below the prepared one in r²SCAN+rVV10, in which the Hf atom has 6 F as neighbours. HSE06-D3(BJ), rev-vdW-DF2 and above all RPBE put the prepared surface below the rebuilt one, which shifts their values wherever only one side is rebuilt.", "r²SCAN+rVV10": 2.16, "HSE06-D3(BJ)": 1.59, "rev-vdW-DF2": 1.22, "ωB97M-V": 2.21}, {"member": "InF₃(01-12)", "note": "[In with 1 Br] → [vacancy] + InF₂Br.", "r²SCAN+rVV10": 4.47, "HSE06-D3(BJ)": 4.1, "rev-vdW-DF2": 3.53, "RPBE": 2.03, "ωB97M-V": 4.28}, {"member": "LaF₃(0001)", "note": "[La with 1 Br] → [vacancy] + LaF₂Br.", "r²SCAN+rVV10": 6.45, "HSE06-D3(BJ)": 6.14, "rev-vdW-DF2": 5.48, "RPBE": 2.98, "ωB97M-V": 6.71}, {"member": "LiF(100)", "note": "[Li with 1 Br] → [vacancy] + LiBr.", "r²SCAN+rVV10": 3.33, "HSE06-D3(BJ)": 3.6, "rev-vdW-DF2": 3.0, "RPBE": 2.34, "ωB97M-V": 3.29}, {"member": "MgF₂(110)", "note": "No reliable value was found."}, {"member": "NiF₂(110)", "note": "No reliable value was found."}, {"member": "ScF₃(100) at its fivefold site", "note": "[Sc with 1 Br] → [vacancy] + ScF₂Br. In r²SCAN+rVV10 the vacancy can heal by 0.5 eV. Its own record lists a doubt.", "r²SCAN+rVV10": 5.14, "HSE06-D3(BJ)": 5.61, "rev-vdW-DF2": 4.84, "RPBE": 4.4, "ωB97M-V": 5.25}, {"member": "ScF₃(100) at its sixfold site", "note": "[Sc with 1 Br] → [vacancy] + ScF₂Br. Its own record lists a doubt.", "r²SCAN+rVV10": 4.67, "HSE06-D3(BJ)": 5.15, "rev-vdW-DF2": 4.4, "RPBE": 4.02, "ωB97M-V": 4.75}, {"member": "SnF₄(001)", "note": "[Sn with 1 Br] → [vacancy] + SnF₃Br.", "r²SCAN+rVV10": 4.43, "HSE06-D3(BJ)": 3.99, "rev-vdW-DF2": 3.19, "RPBE": 1.24, "ωB97M-V": 4.22}, {"member": "SrF₂(111)", "note": "[Sr with 1 Br] → [vacancy] + SrFBr.", "r²SCAN+rVV10": 6.64, "HSE06-D3(BJ)": 6.62, "rev-vdW-DF2": 6.08, "RPBE": 4.74, "ωB97M-V": 6.72}, {"member": "YF₃(010)", "note": "[Y with 1 Br] → [vacancy] + YF₂Br.", "r²SCAN+rVV10": 6.43, "HSE06-D3(BJ)": 5.92, "rev-vdW-DF2": 5.48, "RPBE": 3.18, "ωB97M-V": 6.56}, {"member": "ZnF₂(110)", "note": "[Zn with 1 Br] → [vacancy] + ZnFBr. In r²SCAN+rVV10 the vacancy can heal by 0.7 eV.", "r²SCAN+rVV10": 3.61, "HSE06-D3(BJ)": 3.17, "rev-vdW-DF2": 2.76, "RPBE": 1.23, "ωB97M-V": 3.44}, {"member": "ZnF₂(110) with one added ZnF₂ unit", "note": "[Zn with 1 Br] → [vacancy] + ZnFBr.", "r²SCAN+rVV10": 2.29, "HSE06-D3(BJ)": 1.96, "rev-vdW-DF2": 1.6, "RPBE": 0.4, "ωB97M-V": 2.12}, {"member": "amorphous AlF₃", "note": "[Al with 1 Br] → [vacancy] + AlF₂Br. Its own record lists a doubt.", "r²SCAN+rVV10": 4.24, "HSE06-D3(BJ)": 3.83, "rev-vdW-DF2": 3.57, "RPBE": 2.25, "ωB97M-V": 4.09}, {"member": "amorphous AlOF", "note": "[Al with 1 Br] → [vacancy] + AlF₂Br. It starts from a rebuilt surface, 0.21 eV below the prepared one in r²SCAN+rVV10, in which the Al atom has 4 F and 2 O as neighbours. An O and an F have also traded sites about 5 Å from that atom, which gives 0.05 eV of that gain. With 1 Br, 1 of the surface's own O has changed site. That state's energy includes this, on which the methods can differ much. Around the vacancy, 1 of the surface's own O has changed site. That state's energy includes this, on which the methods can differ much. In r²SCAN+rVV10 the vacancy can heal by 0.8 eV. Its own record lists a doubt.", "r²SCAN+rVV10": 5.51, "HSE06-D3(BJ)": 5.27, "rev-vdW-DF2": 4.5, "RPBE": 2.53, "ωB97M-V": 5.37}, {"member": "amorphous Al₂O₃ with 7.2 F per nm²", "note": "[Al with 1 Br] → [vacancy] + AlF₂Br. The whole face can rebuild to a lower form. Its own record lists a doubt.", "r²SCAN+rVV10": 3.29, "HSE06-D3(BJ)": 3.26, "rev-vdW-DF2": 2.74, "RPBE": 1.62, "ωB97M-V": 3.16}, {"member": "amorphous HfF₄", "note": "[Hf with 1 Br] → [vacancy] + HfF₃Br. Its own record lists a doubt.", "r²SCAN+rVV10": 3.0, "HSE06-D3(BJ)": 2.77, "rev-vdW-DF2": 2.22, "ωB97M-V": 3.06}, {"member": "amorphous HfOF₂", "note": "[Hf with 1 Br] → [vacancy] + HfF₃Br. It starts from a rebuilt surface, 0.24 eV below the prepared one in r²SCAN+rVV10, in which the Hf atom has moved 2.1 Å and has 6 F and 1 O as neighbours. Its own record lists a doubt.", "r²SCAN+rVV10": 3.11, "HSE06-D3(BJ)": 2.63, "rev-vdW-DF2": 2.19, "RPBE": 0.1, "ωB97M-V": 3.22}, {"member": "amorphous HfO₂ with 6.7 F per nm²", "note": "[Hf with 1 Br] → [vacancy] + HfF₃Br. It starts from a rebuilt surface, 0.21 eV below the prepared one in r²SCAN+rVV10, in which the Hf atom has 5 F and 1 O as neighbours. An O and an F beside that atom have traded sites. Around the vacancy, 1 of the surface's own O has changed site. That state's energy includes this, on which the methods can differ much. The whole face can rebuild to a lower form. Its own record lists a doubt.", "r²SCAN+rVV10": 4.53, "HSE06-D3(BJ)": 4.43, "rev-vdW-DF2": 3.69, "RPBE": 1.92, "ωB97M-V": 4.69}, {"member": "amorphous ZrF₄", "note": "[Zr with 1 Br] → [vacancy] + ZrF₃Br. Its own record lists a doubt.", "r²SCAN+rVV10": 2.91, "HSE06-D3(BJ)": 2.71, "rev-vdW-DF2": 2.35, "ωB97M-V": 2.9}, {"member": "fluorinated bixbyite In₂O₃(111), with 3.4 F per nm²", "note": "[In with 1 Br] → [vacancy] + InF₂Br.", "r²SCAN+rVV10": 6.33, "HSE06-D3(BJ)": 6.01, "rev-vdW-DF2": 5.22, "RPBE": 3.36, "ωB97M-V": 6.38}, {"member": "fluorinated monoclinic HfO₂(-111), with 18.3 F per nm²", "note": "[Hf with 1 Br] → [vacancy] + HfF₃Br. It starts from a rebuilt surface, 1.19 eV below the prepared one in r²SCAN+rVV10, in which the Hf atom has already come out onto the surface, 6.3 Å from its site, and has 6 F as neighbours. An O and an F have also traded sites 8 Å from that atom, which gives 0.2 eV of that gain. The whole face can rebuild to a lower form. Its own record lists a doubt.", "r²SCAN+rVV10": 2.73, "HSE06-D3(BJ)": 2.6, "rev-vdW-DF2": 2.14, "RPBE": 0.9, "ωB97M-V": 2.84}, {"member": "fluorinated monoclinic ZrO₂(-111), with 18.0 F per nm²", "note": "[Zr with 1 Br] → [vacancy] + ZrF₃Br. It starts from a rebuilt surface, 0.85 eV below the prepared one in r²SCAN+rVV10, in which the Zr atom has already come out onto the surface, 6.4 Å from its site, and has 6 F as neighbours. An O and an F have also traded sites 8 Å from that atom, which gives 0.2 eV of that gain. The whole face can rebuild to a lower form. Its own record lists a doubt.", "r²SCAN+rVV10": 2.62, "HSE06-D3(BJ)": 2.48, "rev-vdW-DF2": 2.06, "RPBE": 0.77, "ωB97M-V": 2.69}, {"member": "fluorinated rutile SnO₂(110), with 9.3 F per nm²", "note": "[Sn with 1 Br] → [vacancy] + SnF₃Br. Its own record lists a doubt.", "r²SCAN+rVV10": 5.71, "HSE06-D3(BJ)": 5.6, "rev-vdW-DF2": 4.48, "RPBE": 2.27}, {"member": "fluorinated wurtzite ZnO(10-10), with 11.9 F per nm²", "note": "[Zn with 1 Br] → [vacancy] + ZnFBr. Around the vacancy, 1 of the surface's own O has changed site. That state's energy includes this, on which the methods can differ much. The whole face can rebuild to a lower form.", "r²SCAN+rVV10": 2.69, "HSE06-D3(BJ)": 2.6, "rev-vdW-DF2": 2.16, "ωB97M-V": 2.57}, {"member": "fluorinated α-Al₂O₃(0001), with 10.2 F per nm²", "note": "[Al with 1 Br] → [vacancy] + AlF₂Br. It starts from a rebuilt surface, 0.97 eV below the prepared one in r²SCAN+rVV10, in which the Al atom has moved 5.5 Å and has 3 F and 3 O as neighbours. Its own record lists a doubt.", "r²SCAN+rVV10": 4.5, "HSE06-D3(BJ)": 4.49, "rev-vdW-DF2": 4.0, "RPBE": 2.93, "ωB97M-V": 4.36}, {"member": "fluorinated α-Al₂O₃(0001), with 15.3 F per nm²", "note": "[Al with 1 Br] → [vacancy] + AlF₂Br. Its own record lists a doubt.", "r²SCAN+rVV10": 3.63, "HSE06-D3(BJ)": 3.57, "rev-vdW-DF2": 2.85, "RPBE": 1.02, "ωB97M-V": 3.55}, {"member": "fluorinated β-Ga₂O₃(010), with 11.6 F per nm²", "note": "[Ga with 1 Br] → [vacancy] + GaF₂Br. In r²SCAN+rVV10 the vacancy can heal by 1.2 eV. The whole face can rebuild to a lower form.", "r²SCAN+rVV10": 4.99, "HSE06-D3(BJ)": 4.51, "rev-vdW-DF2": 4.02, "RPBE": 2.05, "ωB97M-V": 4.91}, {"member": "α-AlF₃(01-12) at its fivefold site", "note": "[Al with 1 Br] → [vacancy] + AlF₂Br. With 1 Br, 1 of the surface's own F has gone to a new site, and that state's energy includes this, on which the methods can differ much. By a learned potential, the surface with 1 Br on its Al atom and 1 F fewer is metastable by about 0.7 eV. In r²SCAN+rVV10 the vacancy can heal by 0.7 eV.", "r²SCAN+rVV10": 4.86, "HSE06-D3(BJ)": 4.41, "rev-vdW-DF2": 3.98, "RPBE": 2.19, "ωB97M-V": 4.68}, {"member": "α-AlF₃(01-12) at its sixfold site", "note": "[Al with 1 Br] → [vacancy] + AlF₂Br. In r²SCAN+rVV10 the vacancy can heal by 0.8 eV.", "r²SCAN+rVV10": 5.59, "HSE06-D3(BJ)": 5.2, "rev-vdW-DF2": 4.67, "RPBE": 3.03, "ωB97M-V": 5.41}, {"member": "α-AlF₃(01-12) with one added AlF₃ unit", "note": "[Al with 1 Br] → [vacancy] + AlF₂Br.", "r²SCAN+rVV10": 3.37, "HSE06-D3(BJ)": 3.1, "rev-vdW-DF2": 2.74, "RPBE": 1.67, "ωB97M-V": 3.21}, {"member": "α-AlF₃(11-20)", "note": "[Al with 1 Br] → [vacancy] + AlF₂Br. In r²SCAN+rVV10 the vacancy can heal by 0.9 eV.", "r²SCAN+rVV10": 4.22, "HSE06-D3(BJ)": 3.9, "rev-vdW-DF2": 3.48, "RPBE": 2.0, "ωB97M-V": 4.04}, {"member": "β-PbF₂(111)", "note": "[Pb with 1 Br] → [vacancy] + PbFBr. With 1 Br, 1 of the surface's own F has gone to a new site, and that state's energy includes this, on which the methods can differ much. With a first anionic ligand this site rebuilds locally, which in three cases gained only 0.1 to 0.2 eV in r²SCAN+rVV10. The other methods probably differ mostly over that, and not over the exchange. The vacancy rebuilds likewise. The whole face can rebuild to a lower form. Its own record lists a doubt.", "r²SCAN+rVV10": 2.91, "HSE06-D3(BJ)": 3.04, "rev-vdW-DF2": 2.85, "RPBE": 1.79, "ωB97M-V": 2.94}, {"member": "β-ZrF₄(-111)", "note": "[Zr with 1 Br] → [vacancy] + ZrF₃Br.", "r²SCAN+rVV10": 2.66, "HSE06-D3(BJ)": 2.37, "rev-vdW-DF2": 1.96, "ωB97M-V": 2.65}, {"member": "β-ZrF₄(100)", "note": "[Zr with 1 Br] → [vacancy] + ZrF₃Br.", "r²SCAN+rVV10": 3.39, "HSE06-D3(BJ)": 3.09, "rev-vdW-DF2": 2.52, "RPBE": 0.46, "ωB97M-V": 3.43}, {"member": "β-ZrF₄(100) with one added ZrF₄ unit", "note": "[Zr with 1 Br] → [vacancy] + ZrF₃Br. It starts from a rebuilt surface, 0.06 eV below the prepared one in r²SCAN+rVV10, in which the Zr atom has 6 F as neighbours. HSE06-D3(BJ), rev-vdW-DF2 and above all RPBE put the prepared surface below the rebuilt one, which shifts their values wherever only one side is rebuilt.", "r²SCAN+rVV10": 2.03, "HSE06-D3(BJ)": 1.51, "rev-vdW-DF2": 1.16, "ωB97M-V": 2.04}]}, {"quantity": "the energy of the whole removal from this site, in eV", "methods_and_checks": ["A model of a step in thermal atomic layer etching. Materials and reagents are varied systematically, so this pair needn't be a known or workable etch. Each value is the energy of its equation's right side less the left, so a large positive one is a very unfavourable step. What isn't in square brackets is a gas. Each gas is the one written molecule, though some would condense or form dimers, as those of Al and Ga do strongly. Plane-wave PAW DFT, with no zero-point terms. Learned potentials proposed the structures, r²SCAN+rVV10 converged them, and any other method is a single point on those. RPBE has no dispersion term, so can put a state that dispersion binds, as it does a large adsorbed molecule, far too high. This sort missed our check against the temperatures at which chlorosilanes and TiCl₄ begin to etch fluoride powders, which tests only an order. Over 17 cases, the energy of an atom's whole removal from one flat face in r²SCAN+rVV10 put 28 of 38 like pairs (74%) in the measured order, where the mark was 75% and chance gives 50%. Those cases rest on seven slabs, and no other ligand or sort of surface was tested. With two or more ligands on the atom, one search alone can miss a far lower form. "], "members": [{"member": "CaF₂(111)", "note": "[surface] + HBr → [vacancy] + CaFBr + HF.", "r²SCAN+rVV10": 6.17, "HSE06-D3(BJ)": 5.99, "rev-vdW-DF2": 5.66, "RPBE": 4.44, "ωB97M-V": 6.23}, {"member": "CdF₂(111)", "note": "[surface] + HBr → [vacancy] + CdFBr + HF.", "r²SCAN+rVV10": 3.69, "HSE06-D3(BJ)": 3.02, "rev-vdW-DF2": 2.75, "RPBE": 1.4, "ωB97M-V": 3.59}, {"member": "FeF₃(01-12) at its fivefold site", "note": "[surface] + HBr → [vacancy] + FeF₂Br + HF. In r²SCAN+rVV10 the vacancy can heal by 0.5 eV. HSE06-D3(BJ) is less sure here.", "r²SCAN+rVV10": 4.47, "HSE06-D3(BJ)": 3.93, "rev-vdW-DF2": 3.43, "RPBE": 2.09, "ωB97M-V": 4.54}, {"member": "GaF₃(01-12) at its fivefold site", "note": "[surface] + HBr → [vacancy] + GaF₂Br + HF. In r²SCAN+rVV10 the vacancy can heal by 1.1 eV.", "r²SCAN+rVV10": 4.19, "HSE06-D3(BJ)": 3.6, "rev-vdW-DF2": 3.18, "RPBE": 1.73, "ωB97M-V": 3.97}, {"member": "GaF₃(01-12) at its sixfold site", "note": "[surface] + HBr → [vacancy] + GaF₂Br + HF. In r²SCAN+rVV10 the vacancy can heal by 1.0 eV.", "r²SCAN+rVV10": 4.1, "HSE06-D3(BJ)": 3.47, "rev-vdW-DF2": 3.07, "RPBE": 1.51, "ωB97M-V": 3.81}, {"member": "GaF₃(01-12) with one added GaF₃ unit", "note": "[surface] + HBr → [vacancy] + GaF₂Br + HF.", "r²SCAN+rVV10": 2.43, "HSE06-D3(BJ)": 1.85, "rev-vdW-DF2": 1.6, "RPBE": 0.39, "ωB97M-V": 2.23}, {"member": "HfF₄(100)", "note": "[surface] + HBr → [vacancy] + HfF₃Br + HF.", "r²SCAN+rVV10": 3.82, "HSE06-D3(BJ)": 3.33, "rev-vdW-DF2": 2.91, "RPBE": 1.02, "ωB97M-V": 3.86}, {"member": "HfF₄(100) with one added HfF₄ unit", "note": "[surface] + HBr → [vacancy] + HfF₃Br + HF. It starts from a rebuilt surface, 0.09 eV below the prepared one in r²SCAN+rVV10, in which the Hf atom has 6 F as neighbours. HSE06-D3(BJ), rev-vdW-DF2 and above all RPBE put the prepared surface below the rebuilt one, which shifts their values wherever only one side is rebuilt.", "r²SCAN+rVV10": 2.39, "HSE06-D3(BJ)": 1.71, "rev-vdW-DF2": 1.48, "ωB97M-V": 2.44}, {"member": "InF₃(01-12)", "note": "[surface] + HBr → [vacancy] + InF₂Br + HF.", "r²SCAN+rVV10": 3.97, "HSE06-D3(BJ)": 3.43, "rev-vdW-DF2": 2.99, "RPBE": 1.66, "ωB97M-V": 3.77}, {"member": "LaF₃(0001)", "note": "[surface] + HBr → [vacancy] + LaF₂Br + HF.", "r²SCAN+rVV10": 6.22, "HSE06-D3(BJ)": 5.72, "rev-vdW-DF2": 5.33, "RPBE": 3.04, "ωB97M-V": 6.41}, {"member": "LiF(100)", "note": "[surface] + HBr → [vacancy] + LiBr + HF.", "r²SCAN+rVV10": 3.66, "HSE06-D3(BJ)": 3.67, "rev-vdW-DF2": 3.41, "RPBE": 2.83, "ωB97M-V": 3.56}, {"member": "MgF₂(110)", "note": "[surface] + HBr → [vacancy] + MgFBr + HF. In r²SCAN+rVV10 the vacancy can heal by 1.0 eV.", "r²SCAN+rVV10": 5.9, "HSE06-D3(BJ)": 5.57, "rev-vdW-DF2": 5.2, "RPBE": 4.1, "ωB97M-V": 5.64}, {"member": "NiF₂(110)", "note": "[surface] + HBr → [vacancy] + NiFBr + HF. In r²SCAN+rVV10 the vacancy can heal by 0.9 eV. HSE06-D3(BJ) and rev-vdW-DF2 are less sure here.", "r²SCAN+rVV10": 4.8, "HSE06-D3(BJ)": 4.33, "rev-vdW-DF2": 3.27, "RPBE": 1.93, "ωB97M-V": 4.81}, {"member": "ScF₃(100) at its fivefold site", "note": "[surface] + HBr → [vacancy] + ScF₂Br + HF. In r²SCAN+rVV10 the vacancy can heal by 0.5 eV. Its own record lists a doubt.", "r²SCAN+rVV10": 5.1, "HSE06-D3(BJ)": 5.53, "rev-vdW-DF2": 4.91, "RPBE": 4.68, "ωB97M-V": 5.16}, {"member": "ScF₃(100) at its sixfold site", "note": "[surface] + HBr → [vacancy] + ScF₂Br + HF. Its own record lists a doubt.", "r²SCAN+rVV10": 4.63, "HSE06-D3(BJ)": 5.08, "rev-vdW-DF2": 4.48, "RPBE": 4.3, "ωB97M-V": 4.66}, {"member": "SnF₄(001)", "note": "[surface] + HBr → [vacancy] + SnF₃Br + HF.", "r²SCAN+rVV10": 3.95, "HSE06-D3(BJ)": 3.33, "rev-vdW-DF2": 2.66, "ωB97M-V": 3.66}, {"member": "SrF₂(111)", "note": "[surface] + HBr → [vacancy] + SrFBr + HF.", "r²SCAN+rVV10": 6.33, "HSE06-D3(BJ)": 6.12, "rev-vdW-DF2": 5.88, "RPBE": 4.68, "ωB97M-V": 6.38}, {"member": "YF₃(010)", "note": "[surface] + HBr → [vacancy] + YF₂Br + HF.", "r²SCAN+rVV10": 6.5, "HSE06-D3(BJ)": 5.84, "rev-vdW-DF2": 5.63, "RPBE": 3.51, "ωB97M-V": 6.59}, {"member": "ZnF₂(110)", "note": "[surface] + HBr → [vacancy] + ZnFBr + HF. In r²SCAN+rVV10 the vacancy can heal by 0.7 eV.", "r²SCAN+rVV10": 3.19, "HSE06-D3(BJ)": 2.67, "rev-vdW-DF2": 2.31, "ωB97M-V": 2.99}, {"member": "ZnF₂(110) with one added ZnF₂ unit", "note": "[surface] + HBr → [vacancy] + ZnFBr + HF.", "r²SCAN+rVV10": 1.72, "HSE06-D3(BJ)": 1.23, "rev-vdW-DF2": 1.01, "RPBE": -0.07, "ωB97M-V": 1.54}, {"member": "amorphous AlF₃", "note": "[surface] + HBr → [vacancy] + AlF₂Br + HF. Its own record lists a doubt.", "r²SCAN+rVV10": 4.61, "HSE06-D3(BJ)": 4.07, "rev-vdW-DF2": 3.93, "RPBE": 2.62, "ωB97M-V": 4.41}, {"member": "amorphous AlOF", "note": "[surface] + HBr → [vacancy] + AlF₂Br + HF. It starts from a rebuilt surface, 0.21 eV below the prepared one in r²SCAN+rVV10, in which the Al atom has 4 F and 2 O as neighbours. An O and an F have also traded sites about 5 Å from that atom, which gives 0.05 eV of that gain. Around the vacancy, 1 of the surface's own O has changed site. That state's energy includes this, on which the methods can differ much. In r²SCAN+rVV10 the vacancy can heal by 0.8 eV. Its own record lists a doubt.", "r²SCAN+rVV10": 5.78, "HSE06-D3(BJ)": 5.38, "rev-vdW-DF2": 4.83, "RPBE": 2.98, "ωB97M-V": 5.62}, {"member": "amorphous Al₂O₃ with 7.2 F per nm²", "note": "[surface] + HBr → [vacancy] + AlF₂Br + HF. The whole face can rebuild to a lower form. Its own record lists a doubt.", "r²SCAN+rVV10": 3.54, "HSE06-D3(BJ)": 3.35, "rev-vdW-DF2": 3.01, "RPBE": 1.94, "ωB97M-V": 3.37}, {"member": "amorphous HfF₄", "note": "[surface] + HBr → [vacancy] + HfF₃Br + HF. Its own record lists a doubt.", "r²SCAN+rVV10": 3.17, "HSE06-D3(BJ)": 2.83, "rev-vdW-DF2": 2.44, "ωB97M-V": 3.23}, {"member": "amorphous HfOF₂", "note": "[surface] + HBr → [vacancy] + HfF₃Br + HF. It starts from a rebuilt surface, 0.24 eV below the prepared one in r²SCAN+rVV10, in which the Hf atom has moved 2.1 Å and has 6 F and 1 O as neighbours. Its own record lists a doubt.", "r²SCAN+rVV10": 3.36, "HSE06-D3(BJ)": 2.75, "rev-vdW-DF2": 2.47, "ωB97M-V": 3.46}, {"member": "amorphous HfO₂ with 6.7 F per nm²", "note": "[surface] + HBr → [vacancy] + HfF₃Br + HF. It starts from a rebuilt surface, 0.21 eV below the prepared one in r²SCAN+rVV10, in which the Hf atom has 5 F and 1 O as neighbours. An O and an F beside that atom have traded sites. Around the vacancy, 1 of the surface's own O has changed site. That state's energy includes this, on which the methods can differ much. The whole face can rebuild to a lower form. Its own record lists a doubt.", "r²SCAN+rVV10": 4.7, "HSE06-D3(BJ)": 4.37, "rev-vdW-DF2": 3.85, "RPBE": 2.18, "ωB97M-V": 4.84}, {"member": "amorphous ZrF₄", "note": "[surface] + HBr → [vacancy] + ZrF₃Br + HF. Its own record lists a doubt.", "r²SCAN+rVV10": 3.15, "HSE06-D3(BJ)": 2.85, "rev-vdW-DF2": 2.62, "ωB97M-V": 3.19}, {"member": "fluorinated bixbyite In₂O₃(111), with 3.4 F per nm²", "note": "[surface] + HBr → [vacancy] + InF₂Br + HF.", "r²SCAN+rVV10": 5.76, "HSE06-D3(BJ)": 5.19, "rev-vdW-DF2": 4.68, "RPBE": 3.05, "ωB97M-V": 5.77}, {"member": "fluorinated monoclinic HfO₂(-111), with 18.3 F per nm²", "note": "[surface] + HBr → [vacancy] + HfF₃Br + HF. It starts from a rebuilt surface, 1.19 eV below the prepared one in r²SCAN+rVV10, in which the Hf atom has already come out onto the surface, 6.3 Å from its site, and has 6 F as neighbours. An O and an F have also traded sites 8 Å from that atom, which gives 0.2 eV of that gain. The whole face can rebuild to a lower form. Its own record lists a doubt.", "r²SCAN+rVV10": 2.95, "HSE06-D3(BJ)": 2.69, "rev-vdW-DF2": 2.41, "RPBE": 1.24, "ωB97M-V": 3.04}, {"member": "fluorinated monoclinic ZrO₂(-111), with 18.0 F per nm²", "note": "[surface] + HBr → [vacancy] + ZrF₃Br + HF. It starts from a rebuilt surface, 0.85 eV below the prepared one in r²SCAN+rVV10, in which the Zr atom has already come out onto the surface, 6.4 Å from its site, and has 6 F as neighbours. An O and an F have also traded sites 8 Å from that atom, which gives 0.2 eV of that gain. The whole face can rebuild to a lower form. Its own record lists a doubt.", "r²SCAN+rVV10": 2.84, "HSE06-D3(BJ)": 2.59, "rev-vdW-DF2": 2.33, "RPBE": 1.12, "ωB97M-V": 2.92}, {"member": "fluorinated rutile SnO₂(110), with 9.3 F per nm²", "note": "[surface] + HBr → [vacancy] + SnF₃Br + HF. Its own record lists a doubt.", "r²SCAN+rVV10": 5.34, "HSE06-D3(BJ)": 5.03, "rev-vdW-DF2": 4.07, "RPBE": 2.08, "ωB97M-V": 5.35}, {"member": "fluorinated wurtzite ZnO(10-10), with 11.9 F per nm²", "note": "[surface] + HBr → [vacancy] + ZnFBr + HF. Around the vacancy, 1 of the surface's own O has changed site. That state's energy includes this, on which the methods can differ much. The whole face can rebuild to a lower form.", "r²SCAN+rVV10": 1.92, "HSE06-D3(BJ)": 1.67, "rev-vdW-DF2": 1.43, "RPBE": 0.61, "ωB97M-V": 1.81}, {"member": "fluorinated α-Al₂O₃(0001), with 10.2 F per nm²", "note": "[surface] + HBr → [vacancy] + AlF₂Br + HF. It starts from a rebuilt surface, 0.97 eV below the prepared one in r²SCAN+rVV10, in which the Al atom has moved 5.5 Å and has 3 F and 3 O as neighbours. Its own record lists a doubt.", "r²SCAN+rVV10": 4.67, "HSE06-D3(BJ)": 4.43, "rev-vdW-DF2": 4.13, "RPBE": 3.05, "ωB97M-V": 4.51}, {"member": "fluorinated α-Al₂O₃(0001), with 15.3 F per nm²", "note": "[surface] + HBr → [vacancy] + AlF₂Br + HF. Its own record lists a doubt.", "r²SCAN+rVV10": 5.07, "HSE06-D3(BJ)": 4.74, "rev-vdW-DF2": 4.25, "RPBE": 2.64, "ωB97M-V": 4.88}, {"member": "fluorinated β-Ga₂O₃(010), with 11.6 F per nm²", "note": "[surface] + HBr → [vacancy] + GaF₂Br + HF. In r²SCAN+rVV10 the vacancy can heal by 1.2 eV. The whole face can rebuild to a lower form.", "r²SCAN+rVV10": 4.4, "HSE06-D3(BJ)": 3.72, "rev-vdW-DF2": 3.43, "RPBE": 1.66, "ωB97M-V": 4.33}, {"member": "α-AlF₃(01-12) at its fivefold site", "note": "[surface] + HBr → [vacancy] + AlF₂Br + HF. In r²SCAN+rVV10 the vacancy can heal by 0.7 eV.", "r²SCAN+rVV10": 5.91, "HSE06-D3(BJ)": 5.37, "rev-vdW-DF2": 5.0, "RPBE": 3.43, "ωB97M-V": 5.68}, {"member": "α-AlF₃(01-12) at its sixfold site", "note": "[surface] + HBr → [vacancy] + AlF₂Br + HF. In r²SCAN+rVV10 the vacancy can heal by 0.8 eV.", "r²SCAN+rVV10": 5.98, "HSE06-D3(BJ)": 5.44, "rev-vdW-DF2": 5.06, "RPBE": 3.51, "ωB97M-V": 5.74}, {"member": "α-AlF₃(01-12) with one added AlF₃ unit", "note": "[surface] + HBr → [vacancy] + AlF₂Br + HF.", "r²SCAN+rVV10": 3.73, "HSE06-D3(BJ)": 3.33, "rev-vdW-DF2": 3.1, "RPBE": 2.01, "ωB97M-V": 3.53}, {"member": "α-AlF₃(11-20)", "note": "[surface] + HBr → [vacancy] + AlF₂Br + HF. In r²SCAN+rVV10 the vacancy can heal by 0.9 eV.", "r²SCAN+rVV10": 4.5, "HSE06-D3(BJ)": 4.05, "rev-vdW-DF2": 3.77, "RPBE": 2.42, "ωB97M-V": 4.27}, {"member": "β-PbF₂(111)", "note": "[surface] + HBr → [vacancy] + PbFBr + HF. With a first anionic ligand this site rebuilds locally, which in three cases gained only 0.1 to 0.2 eV in r²SCAN+rVV10. The other methods probably differ mostly over that, and not over the exchange. The vacancy rebuilds likewise. The whole face can rebuild to a lower form. Its own record lists a doubt.", "r²SCAN+rVV10": 2.26, "HSE06-D3(BJ)": 2.52, "rev-vdW-DF2": 2.77, "RPBE": 2.39, "ωB97M-V": 2.32}, {"member": "β-ZrF₄(-111)", "note": "[surface] + HBr → [vacancy] + ZrF₃Br + HF.", "r²SCAN+rVV10": 2.92, "HSE06-D3(BJ)": 2.54, "rev-vdW-DF2": 2.25, "RPBE": 0.75, "ωB97M-V": 2.95}, {"member": "β-ZrF₄(100)", "note": "[surface] + HBr → [vacancy] + ZrF₃Br + HF.", "r²SCAN+rVV10": 3.63, "HSE06-D3(BJ)": 3.22, "rev-vdW-DF2": 2.79, "ωB97M-V": 3.7}, {"member": "β-ZrF₄(100) with one added ZrF₄ unit", "note": "[surface] + HBr → [vacancy] + ZrF₃Br + HF. It starts from a rebuilt surface, 0.06 eV below the prepared one in r²SCAN+rVV10, in which the Zr atom has 6 F as neighbours. HSE06-D3(BJ), rev-vdW-DF2 and above all RPBE put the prepared surface below the rebuilt one, which shifts their values wherever only one side is rebuilt.", "r²SCAN+rVV10": 2.28, "HSE06-D3(BJ)": 1.66, "rev-vdW-DF2": 1.44, "ωB97M-V": 2.33}]}, {"quantity": "the energy of the whole removal from the bulk crystal, in eV", "methods_and_checks": ["A model of a step in thermal atomic layer etching. Materials and reagents are varied systematically, so this pair needn't be a known or workable etch. Each value is the energy of its equation's right side less the left, so a large positive one is a very unfavourable step. What isn't in square brackets is a gas. Each gas is the one written molecule, though some would condense or form dimers, as those of Al and Ga do strongly. Plane-wave PAW DFT, with no zero-point terms. Learned potentials proposed the structures, r²SCAN+rVV10 converged them, and any other method is a single point on those. RPBE has no dispersion term, so can put a state that dispersion binds, as it does a large adsorbed molecule, far too high. This sort missed our check against the temperatures at which chlorosilanes and TiCl₄ begin to etch fluoride powders, which tests only an order. Over 17 cases, the energy of an atom's whole removal from one flat face in r²SCAN+rVV10 put 28 of 38 like pairs (74%) in the measured order, where the mark was 75% and chance gives 50%. Those cases rest on seven slabs, and no other ligand or sort of surface was tested. With two or more ligands on the atom, one search alone can miss a far lower form. "], "members": [{"member": "CaF₂(111)", "note": "[Ca's share of the crystal] + HBr → CaFBr + HF. It doesn't depend on the face.", "r²SCAN+rVV10": 4.23, "HSE06-D3(BJ)": 4.11, "rev-vdW-DF2": 3.87, "RPBE": 2.89, "ωB97M-V": 4.17}, {"member": "CdF₂(111)", "note": "[Cd's share of the crystal] + HBr → CdFBr + HF. It doesn't depend on the face.", "r²SCAN+rVV10": 2.22, "HSE06-D3(BJ)": 1.75, "rev-vdW-DF2": 1.5, "ωB97M-V": 2.07}, {"member": "FeF₃(01-12) at its fivefold site", "note": "[Fe's share of the crystal] + HBr → FeF₂Br + HF. It doesn't depend on the face.", "r²SCAN+rVV10": 2.53, "HSE06-D3(BJ)": 2.15, "rev-vdW-DF2": 1.79, "RPBE": 0.8, "ωB97M-V": 2.59}, {"member": "GaF₃(01-12) at its fivefold site", "note": "[Ga's share of the crystal] + HBr → GaF₂Br + HF. It doesn't depend on the face.", "r²SCAN+rVV10": 2.36, "HSE06-D3(BJ)": 1.9, "rev-vdW-DF2": 1.66, "RPBE": 0.59, "ωB97M-V": 2.18}, {"member": "GaF₃(01-12) at its sixfold site", "note": "[Ga's share of the crystal] + HBr → GaF₂Br + HF. It doesn't depend on the face.", "r²SCAN+rVV10": 2.36, "HSE06-D3(BJ)": 1.9, "rev-vdW-DF2": 1.66, "RPBE": 0.59, "ωB97M-V": 2.18}, {"member": "GaF₃(01-12) with one added GaF₃ unit", "note": "[Ga's share of the crystal] + HBr → GaF₂Br + HF. It doesn't depend on the face.", "r²SCAN+rVV10": 2.36, "HSE06-D3(BJ)": 1.9, "rev-vdW-DF2": 1.66, "RPBE": 0.59, "ωB97M-V": 2.18}, {"member": "HfF₄(100)", "note": "[Hf's share of the crystal] + HBr → HfF₃Br + HF. It doesn't depend on the face.", "r²SCAN+rVV10": 2.9, "HSE06-D3(BJ)": 2.49, "rev-vdW-DF2": 2.19, "RPBE": 0.7, "ωB97M-V": 2.95}, {"member": "HfF₄(100) with one added HfF₄ unit", "note": "[Hf's share of the crystal] + HBr → HfF₃Br + HF. It doesn't depend on the face.", "r²SCAN+rVV10": 2.9, "HSE06-D3(BJ)": 2.49, "rev-vdW-DF2": 2.19, "RPBE": 0.7, "ωB97M-V": 2.95}, {"member": "InF₃(01-12)", "note": "[In's share of the crystal] + HBr → InF₂Br + HF. It doesn't depend on the face.", "r²SCAN+rVV10": 2.78, "HSE06-D3(BJ)": 2.35, "rev-vdW-DF2": 2.08, "RPBE": 1.12, "ωB97M-V": 2.6}, {"member": "LaF₃(0001)", "note": "[La's share of the crystal] + HBr → LaF₂Br + HF. It doesn't depend on the face.", "r²SCAN+rVV10": 4.48, "HSE06-D3(BJ)": 4.25, "rev-vdW-DF2": 3.94, "RPBE": 2.37, "ωB97M-V": 4.64}, {"member": "LiF(100)", "note": "[Li's share of the crystal] + HBr → LiBr + HF. It doesn't depend on the face.", "r²SCAN+rVV10": 2.5, "HSE06-D3(BJ)": 2.57, "rev-vdW-DF2": 2.35, "RPBE": 1.91, "ωB97M-V": 2.43}, {"member": "MgF₂(110)", "note": "[Mg's share of the crystal] + HBr → MgFBr + HF. It doesn't depend on the face.", "r²SCAN+rVV10": 4.06, "HSE06-D3(BJ)": 3.86, "rev-vdW-DF2": 3.6, "RPBE": 2.77, "ωB97M-V": 3.87}, {"member": "NiF₂(110)", "note": "[Ni's share of the crystal] + HBr → NiFBr + HF. It doesn't depend on the face.", "r²SCAN+rVV10": 2.83, "HSE06-D3(BJ)": 2.51, "rev-vdW-DF2": 1.75, "RPBE": 0.84, "ωB97M-V": 2.82}, {"member": "ScF₃(100) at its fivefold site", "note": "[Sc's share of the crystal] + HBr → ScF₂Br + HF. It doesn't depend on the face. Its own record lists a doubt.", "r²SCAN+rVV10": 3.82, "HSE06-D3(BJ)": 3.7, "rev-vdW-DF2": 3.4, "RPBE": 2.59, "ωB97M-V": 3.86}, {"member": "ScF₃(100) at its sixfold site", "note": "[Sc's share of the crystal] + HBr → ScF₂Br + HF. It doesn't depend on the face. Its own record lists a doubt.", "r²SCAN+rVV10": 3.82, "HSE06-D3(BJ)": 3.7, "rev-vdW-DF2": 3.4, "RPBE": 2.59, "ωB97M-V": 3.86}, {"member": "SnF₄(001)", "note": "[Sn's share of the crystal] + HBr → SnF₃Br + HF. It doesn't depend on the face.", "r²SCAN+rVV10": 1.52, "rev-vdW-DF2": 0.85, "RPBE": -0.3, "ωB97M-V": 1.33}, {"member": "SrF₂(111)", "note": "[Sr's share of the crystal] + HBr → SrFBr + HF. It doesn't depend on the face.", "r²SCAN+rVV10": 4.17, "HSE06-D3(BJ)": 4.05, "rev-vdW-DF2": 3.86, "RPBE": 2.91, "ωB97M-V": 4.14}, {"member": "YF₃(010)", "note": "[Y's share of the crystal] + HBr → YF₂Br + HF. It doesn't depend on the face.", "r²SCAN+rVV10": 4.75, "HSE06-D3(BJ)": 4.37, "rev-vdW-DF2": 4.15, "RPBE": 2.62, "ωB97M-V": 4.75}, {"member": "ZnF₂(110)", "note": "[Zn's share of the crystal] + HBr → ZnFBr + HF. It doesn't depend on the face.", "r²SCAN+rVV10": 2.01, "HSE06-D3(BJ)": 1.66, "rev-vdW-DF2": 1.39, "RPBE": 0.48, "ωB97M-V": 1.86}, {"member": "ZnF₂(110) with one added ZnF₂ unit", "note": "[Zn's share of the crystal] + HBr → ZnFBr + HF. It doesn't depend on the face.", "r²SCAN+rVV10": 2.01, "HSE06-D3(BJ)": 1.66, "rev-vdW-DF2": 1.39, "RPBE": 0.48, "ωB97M-V": 1.86}, {"member": "α-AlF₃(01-12) at its fivefold site", "note": "[Al's share of the crystal] + HBr → AlF₂Br + HF. It doesn't depend on the face.", "r²SCAN+rVV10": 3.65, "HSE06-D3(BJ)": 3.28, "rev-vdW-DF2": 3.07, "RPBE": 2.0, "ωB97M-V": 3.47}, {"member": "α-AlF₃(01-12) at its sixfold site", "note": "[Al's share of the crystal] + HBr → AlF₂Br + HF. It doesn't depend on the face.", "r²SCAN+rVV10": 3.65, "HSE06-D3(BJ)": 3.28, "rev-vdW-DF2": 3.07, "RPBE": 2.0, "ωB97M-V": 3.47}, {"member": "α-AlF₃(01-12) with one added AlF₃ unit", "note": "[Al's share of the crystal] + HBr → AlF₂Br + HF. It doesn't depend on the face.", "r²SCAN+rVV10": 3.65, "HSE06-D3(BJ)": 3.28, "rev-vdW-DF2": 3.07, "RPBE": 2.0, "ωB97M-V": 3.47}, {"member": "α-AlF₃(11-20)", "note": "[Al's share of the crystal] + HBr → AlF₂Br + HF. It doesn't depend on the face.", "r²SCAN+rVV10": 3.65, "HSE06-D3(BJ)": 3.28, "rev-vdW-DF2": 3.07, "RPBE": 2.0, "ωB97M-V": 3.47}, {"member": "β-PbF₂(111)", "note": "[Pb's share of the crystal] + HBr → PbFBr + HF. It doesn't depend on the face. Its own record lists a doubt.", "r²SCAN+rVV10": 2.0, "HSE06-D3(BJ)": 1.78, "rev-vdW-DF2": 1.74, "RPBE": 0.86, "ωB97M-V": 1.95}, {"member": "β-ZrF₄(-111)", "note": "[Zr's share of the crystal] + HBr → ZrF₃Br + HF. It doesn't depend on the face.", "r²SCAN+rVV10": 2.77, "HSE06-D3(BJ)": 2.41, "rev-vdW-DF2": 2.12, "RPBE": 0.61, "ωB97M-V": 2.83}, {"member": "β-ZrF₄(100)", "note": "[Zr's share of the crystal] + HBr → ZrF₃Br + HF. It doesn't depend on the face.", "r²SCAN+rVV10": 2.77, "HSE06-D3(BJ)": 2.41, "rev-vdW-DF2": 2.12, "RPBE": 0.61, "ωB97M-V": 2.83}, {"member": "β-ZrF₄(100) with one added ZrF₄ unit", "note": "[Zr's share of the crystal] + HBr → ZrF₃Br + HF. It doesn't depend on the face.", "r²SCAN+rVV10": 2.77, "HSE06-D3(BJ)": 2.41, "rev-vdW-DF2": 2.12, "RPBE": 0.61, "ωB97M-V": 2.83}]}, {"quantity": "the energy to take up the last ligand from another reagent, in eV", "methods_and_checks": ["A model of a step in thermal atomic layer etching. Materials and reagents are varied systematically, so this pair needn't be a known or workable etch. Each value is the energy of its equation's right side less the left, so a large positive one is a very unfavourable step. What isn't in square brackets is a gas. Each gas is the one written molecule, though some would condense or form dimers, as those of Al and Ga do strongly. Plane-wave PAW DFT, with no zero-point terms. Learned potentials proposed the structures, r²SCAN+rVV10 converged them, and any other method is a single point on those. RPBE has no dispersion term, so can put a state that dispersion binds, as it does a large adsorbed molecule, far too high. This sort missed our check against the temperatures at which chlorosilanes and TiCl₄ begin to etch fluoride powders, which tests only an order. Over 17 cases, the energy of an atom's whole removal from one flat face in r²SCAN+rVV10 put 28 of 38 like pairs (74%) in the measured order, where the mark was 75% and chance gives 50%. Those cases rest on seven slabs, and no other ligand or sort of surface was tested. With two or more ligands on the atom, one search alone can miss a far lower form. "], "members": [{"member": "CaF₂(111)", "note": "[surface] + SiBr₄ → [Ca with 1 Br] + SiFBr₃.", "r²SCAN+rVV10": -0.81, "HSE06-D3(BJ)": -0.85, "rev-vdW-DF2": -0.63, "RPBE": -0.46, "ωB97M-V": -0.81}, {"member": "CdF₂(111)", "note": "[surface] + SiBr₄ → [Cd with 1 Br] + SiFBr₃.", "r²SCAN+rVV10": -1.58, "HSE06-D3(BJ)": -1.62, "rev-vdW-DF2": -1.46, "RPBE": -1.18, "ωB97M-V": -1.55}, {"member": "FeF₃(01-12) at its fivefold site", "note": "[surface] + SiBr₄ → [Fe with 1 Br] + SiFBr₃. HSE06-D3(BJ) is less sure here.", "r²SCAN+rVV10": -0.82, "HSE06-D3(BJ)": -0.6, "rev-vdW-DF2": -0.72, "RPBE": -0.39, "ωB97M-V": -0.77}, {"member": "GaF₃(01-12) at its fivefold site", "note": "[surface] + SiBr₄ → [Ga with 1 Br] + SiFBr₃.", "r²SCAN+rVV10": -0.79, "HSE06-D3(BJ)": -0.72, "rev-vdW-DF2": -0.74, "RPBE": -0.44, "ωB97M-V": -0.79}, {"member": "GaF₃(01-12) at its sixfold site", "note": "[surface] + SiBr₄ → [Ga with 1 Br] + SiFBr₃.", "r²SCAN+rVV10": -0.87, "HSE06-D3(BJ)": -0.86, "rev-vdW-DF2": -0.84, "RPBE": -0.67, "ωB97M-V": -0.91}, {"member": "GaF₃(01-12) with one added GaF₃ unit", "note": "[surface] + SiBr₄ → [Ga with 1 Br] + SiFBr₃.", "r²SCAN+rVV10": -0.98, "ωB97M-V": -1.02}, {"member": "GaN(0001), with three F for every four top Ga atoms", "note": "[surface] + SiBr₄ → [Ga with 1 Br] + SiFBr₃. With 1 Br, 1 of the surface's own F has gone to a new site, and that state's energy includes this, on which the methods can differ much. With 1 Br, a ligand is mainly bonded to a neighbouring Ga atom. Its own record lists a doubt.", "r²SCAN+rVV10": -1.24, "HSE06-D3(BJ)": -1.35, "rev-vdW-DF2": -1.18, "RPBE": -0.95, "ωB97M-V": -1.23}, {"member": "HfF₄(100)", "note": "[surface] + SiBr₄ → [Hf with 1 Br] + SiFBr₃.", "HSE06-D3(BJ)": -0.28, "rev-vdW-DF2": -0.21, "RPBE": -0.06, "ωB97M-V": -0.3}, {"member": "HfF₄(100) with one added HfF₄ unit", "note": "[surface] + SiBr₄ → [Hf with 1 Br] + SiFBr₃. It starts from a rebuilt surface, 0.09 eV below the prepared one in r²SCAN+rVV10, in which the Hf atom has 6 F as neighbours. HSE06-D3(BJ), rev-vdW-DF2 and above all RPBE put the prepared surface below the rebuilt one, which shifts their values wherever only one side is rebuilt.", "r²SCAN+rVV10": -0.32, "HSE06-D3(BJ)": -0.28, "rev-vdW-DF2": -0.22, "ωB97M-V": -0.3}, {"member": "InF₃(01-12)", "note": "[surface] + SiBr₄ → [In with 1 Br] + SiFBr₃.", "r²SCAN+rVV10": -1.05, "HSE06-D3(BJ)": -1.07, "rev-vdW-DF2": -1.02, "RPBE": -0.83, "ωB97M-V": -1.04}, {"member": "LaF₃(0001)", "note": "[surface] + SiBr₄ → [La with 1 Br] + SiFBr₃.", "r²SCAN+rVV10": -0.78, "HSE06-D3(BJ)": -0.83, "rev-vdW-DF2": -0.62, "RPBE": -0.4, "ωB97M-V": -0.83}, {"member": "LiF(100)", "note": "[surface] + SiBr₄ → [Li with 1 Br] + SiFBr₃.", "r²SCAN+rVV10": -0.22, "HSE06-D3(BJ)": -0.34, "rev-vdW-DF2": -0.07, "RPBE": 0.03, "ωB97M-V": -0.26}, {"member": "MgF₂(110)", "note": "No reliable value was found."}, {"member": "ScF₃(100) at its fivefold site", "note": "[surface] + SiBr₄ → [Sc with 1 Br] + SiFBr₃. Its own record lists a doubt.", "r²SCAN+rVV10": -0.59, "HSE06-D3(BJ)": -0.48, "rev-vdW-DF2": -0.4, "RPBE": -0.18, "ωB97M-V": -0.62}, {"member": "ScF₃(100) at its sixfold site", "note": "[surface] + SiBr₄ → [Sc with 1 Br] + SiFBr₃. Its own record lists a doubt.", "r²SCAN+rVV10": -0.59, "HSE06-D3(BJ)": -0.48, "rev-vdW-DF2": -0.4, "RPBE": -0.17, "ωB97M-V": -0.62}, {"member": "SnF₄(001)", "note": "[surface] + SiBr₄ → [Sn with 1 Br] + SiFBr₃.", "HSE06-D3(BJ)": -1.06, "rev-vdW-DF2": -1.01, "RPBE": -0.82, "ωB97M-V": -1.09}, {"member": "SrF₂(111)", "note": "[surface] + SiBr₄ → [Sr with 1 Br] + SiFBr₃.", "r²SCAN+rVV10": -0.86, "HSE06-D3(BJ)": -0.9, "rev-vdW-DF2": -0.67, "RPBE": -0.52, "ωB97M-V": -0.87}, {"member": "YF₃(010)", "note": "[surface] + SiBr₄ → [Y with 1 Br] + SiFBr₃.", "r²SCAN+rVV10": -0.48, "RPBE": -0.13, "ωB97M-V": -0.5}, {"member": "ZnF₂(110)", "note": "[surface] + SiBr₄ → [Zn with 1 Br] + SiFBr₃.", "HSE06-D3(BJ)": -0.91, "rev-vdW-DF2": -0.92, "RPBE": -0.66, "ωB97M-V": -0.98}, {"member": "ZnF₂(110) with one added ZnF₂ unit", "note": "[surface] + SiBr₄ → [Zn with 1 Br] + SiFBr₃.", "HSE06-D3(BJ)": -1.13, "rev-vdW-DF2": -1.07, "ωB97M-V": -1.12}, {"member": "amorphous AlF₃", "note": "[surface] + SiBr₄ → [Al with 1 Br] + SiFBr₃. Its own record lists a doubt.", "r²SCAN+rVV10": -0.18, "HSE06-D3(BJ)": -0.17, "RPBE": -0.09, "ωB97M-V": -0.21}, {"member": "amorphous AlOF", "note": "[surface] + SiBr₄ → [Al with 1 Br] + SiFBr₃. It starts from a rebuilt surface, 0.21 eV below the prepared one in r²SCAN+rVV10, in which the Al atom has 4 F and 2 O as neighbours. An O and an F have also traded sites about 5 Å from that atom, which gives 0.05 eV of that gain. With 1 Br, 1 of the surface's own O has changed site. That state's energy includes this, on which the methods can differ much. Its own record lists a doubt.", "r²SCAN+rVV10": -0.27, "HSE06-D3(BJ)": -0.3, "RPBE": 0.0, "ωB97M-V": -0.28}, {"member": "amorphous Al₂O₃ with 7.2 F per nm²", "note": "[surface] + SiBr₄ → [Al with 1 Br] + SiFBr₃. The whole face can rebuild to a lower form. Its own record lists a doubt.", "r²SCAN+rVV10": -0.3, "rev-vdW-DF2": -0.22, "RPBE": -0.13}, {"member": "amorphous HfF₄", "note": "[surface] + SiBr₄ → [Hf with 1 Br] + SiFBr₃. Its own record lists a doubt.", "HSE06-D3(BJ)": -0.34, "rev-vdW-DF2": -0.26, "RPBE": -0.08, "ωB97M-V": -0.37}, {"member": "amorphous HfOF₂", "note": "[surface] + SiBr₄ → [Hf with 1 Br] + SiFBr₃. It starts from a rebuilt surface, 0.24 eV below the prepared one in r²SCAN+rVV10, in which the Hf atom has moved 2.1 Å and has 6 F and 1 O as neighbours. Its own record lists a doubt.", "r²SCAN+rVV10": -0.3, "HSE06-D3(BJ)": -0.28, "rev-vdW-DF2": -0.2, "ωB97M-V": -0.29}, {"member": "amorphous HfO₂ with 6.7 F per nm²", "note": "[surface] + SiBr₄ → [Hf with 1 Br] + SiFBr₃. It starts from a rebuilt surface, 0.21 eV below the prepared one in r²SCAN+rVV10, in which the Hf atom has 5 F and 1 O as neighbours. An O and an F beside that atom have traded sites. The whole face can rebuild to a lower form. Its own record lists a doubt.", "HSE06-D3(BJ)": -0.46, "rev-vdW-DF2": -0.32, "RPBE": -0.2, "ωB97M-V": -0.39}, {"member": "amorphous ZrF₄", "note": "[surface] + SiBr₄ → [Zr with 1 Br] + SiFBr₃. Its own record lists a doubt.", "HSE06-D3(BJ)": -0.26, "rev-vdW-DF2": -0.21, "RPBE": -0.1, "ωB97M-V": -0.25}, {"member": "fluorinated bixbyite In₂O₃(111), with 3.4 F per nm²", "note": "[surface] + SiBr₄ → [In with 1 Br] + SiFBr₃.", "r²SCAN+rVV10": -1.12, "HSE06-D3(BJ)": -1.22, "rev-vdW-DF2": -1.02, "RPBE": -0.77, "ωB97M-V": -1.14}, {"member": "fluorinated monoclinic HfO₂(-111), with 18.3 F per nm²", "note": "[surface] + SiBr₄ → [Hf with 1 Br] + SiFBr₃. It starts from a rebuilt surface, 1.19 eV below the prepared one in r²SCAN+rVV10, in which the Hf atom has already come out onto the surface, 6.3 Å from its site, and has 6 F as neighbours. An O and an F have also traded sites 8 Å from that atom, which gives 0.2 eV of that gain. The whole face can rebuild to a lower form. Its own record lists a doubt.", "rev-vdW-DF2": -0.21, "RPBE": -0.11}, {"member": "fluorinated monoclinic ZrO₂(-111), with 18.0 F per nm²", "note": "[surface] + SiBr₄ → [Zr with 1 Br] + SiFBr₃. It starts from a rebuilt surface, 0.85 eV below the prepared one in r²SCAN+rVV10, in which the Zr atom has already come out onto the surface, 6.4 Å from its site, and has 6 F as neighbours. An O and an F have also traded sites 8 Å from that atom, which gives 0.2 eV of that gain. The whole face can rebuild to a lower form. Its own record lists a doubt.", "r²SCAN+rVV10": -0.34, "HSE06-D3(BJ)": -0.3, "rev-vdW-DF2": -0.22, "RPBE": -0.11}, {"member": "fluorinated rutile SnO₂(110), with 9.3 F per nm²", "note": "[surface] + SiBr₄ → [Sn with 1 Br] + SiFBr₃. Its own record lists a doubt.", "r²SCAN+rVV10": -0.92, "HSE06-D3(BJ)": -0.98, "rev-vdW-DF2": -0.89, "RPBE": -0.65}, {"member": "fluorinated wurtzite ZnO(10-10), with 11.9 F per nm²", "note": "[surface] + SiBr₄ → [Zn with 1 Br] + SiFBr₃. The whole face can rebuild to a lower form.", "r²SCAN+rVV10": -1.32, "HSE06-D3(BJ)": -1.34, "rev-vdW-DF2": -1.2, "RPBE": -0.95, "ωB97M-V": -1.3}, {"member": "fluorinated α-Al₂O₃(0001), with 10.2 F per nm²", "note": "[surface] + SiBr₄ → [Al with 1 Br] + SiFBr₃. It starts from a rebuilt surface, 0.97 eV below the prepared one in r²SCAN+rVV10, in which the Al atom has moved 5.5 Å and has 3 F and 3 O as neighbours. Its own record lists a doubt.", "rev-vdW-DF2": -0.34, "RPBE": -0.34}, {"member": "fluorinated α-Al₂O₃(0001), with 15.3 F per nm²", "note": "[surface] + SiBr₄ → [Al with 1 Br] + SiFBr₃. Its own record lists a doubt.", "r²SCAN+rVV10": 0.89, "HSE06-D3(BJ)": 0.76, "rev-vdW-DF2": 0.92, "RPBE": 1.16, "ωB97M-V": 0.8}, {"member": "fluorinated β-Ga₂O₃(010), with 11.6 F per nm²", "note": "[surface] + SiBr₄ → [Ga with 1 Br] + SiFBr₃. The whole face can rebuild to a lower form.", "r²SCAN+rVV10": -1.14, "HSE06-D3(BJ)": -1.19, "rev-vdW-DF2": -1.07, "RPBE": -0.85, "ωB97M-V": -1.12}, {"member": "α-AlF₃(01-12) at its fivefold site", "note": "[surface] + SiBr₄ → [Al with 1 Br] + SiFBr₃. With 1 Br, 1 of the surface's own F has gone to a new site, and that state's energy includes this, on which the methods can differ much. By a learned potential, the surface with 1 Br on its Al atom and 1 F fewer is metastable by about 0.7 eV.", "r²SCAN+rVV10": 0.5, "rev-vdW-DF2": 0.54, "RPBE": 0.78, "ωB97M-V": 0.46}, {"member": "α-AlF₃(01-12) at its sixfold site", "note": "[surface] + SiBr₄ → [Al with 1 Br] + SiFBr₃.", "r²SCAN+rVV10": -0.17, "HSE06-D3(BJ)": -0.16, "rev-vdW-DF2": -0.1, "RPBE": 0.02, "ωB97M-V": -0.21}, {"member": "α-AlF₃(01-12) with one added AlF₃ unit", "note": "[surface] + SiBr₄ → [Al with 1 Br] + SiFBr₃.", "r²SCAN+rVV10": -0.19, "HSE06-D3(BJ)": -0.17, "ωB97M-V": -0.22}, {"member": "α-AlF₃(11-20)", "note": "[surface] + SiBr₄ → [Al with 1 Br] + SiFBr₃.", "r²SCAN+rVV10": -0.28, "HSE06-D3(BJ)": -0.26, "rev-vdW-DF2": -0.19, "RPBE": -0.03}, {"member": "β-PbF₂(111)", "note": "[surface] + SiBr₄ → [Pb with 1 Br] + SiFBr₃. With 1 Br, 1 of the surface's own F has gone to a new site, and that state's energy includes this, on which the methods can differ much. With a first anionic ligand this site rebuilds locally, which in three cases gained only 0.1 to 0.2 eV in r²SCAN+rVV10. The other methods probably differ mostly over that, and not over the exchange. The vacancy rebuilds likewise. The whole face can rebuild to a lower form. Its own record lists a doubt.", "r²SCAN+rVV10": -1.2, "HSE06-D3(BJ)": -0.92, "RPBE": 0.14, "ωB97M-V": -1.16}, {"member": "β-Si₃N₄(0001) with 6.0 F and 6.0 NH per nm²", "note": "[surface] + SiBr₄ → [Si with 1 Br] + SiFBr₃. Its own record lists a doubt.", "r²SCAN+rVV10": 0.19, "HSE06-D3(BJ)": 0.1, "rev-vdW-DF2": 0.18, "RPBE": 0.34, "ωB97M-V": 0.14}, {"member": "β-ZrF₄(-111)", "note": "[surface] + SiBr₄ → [Zr with 1 Br] + SiFBr₃.", "r²SCAN+rVV10": -0.28, "HSE06-D3(BJ)": -0.24, "rev-vdW-DF2": -0.18, "RPBE": -0.08, "ωB97M-V": -0.23}, {"member": "β-ZrF₄(100)", "note": "[surface] + SiBr₄ → [Zr with 1 Br] + SiFBr₃.", "HSE06-D3(BJ)": -0.27, "rev-vdW-DF2": -0.2, "RPBE": -0.04, "ωB97M-V": -0.26}, {"member": "β-ZrF₄(100) with one added ZrF₄ unit", "note": "[surface] + SiBr₄ → [Zr with 1 Br] + SiFBr₃. It starts from a rebuilt surface, 0.06 eV below the prepared one in r²SCAN+rVV10, in which the Zr atom has 6 F as neighbours. HSE06-D3(BJ), rev-vdW-DF2 and above all RPBE put the prepared surface below the rebuilt one, which shifts their values wherever only one side is rebuilt.", "HSE06-D3(BJ)": -0.25, "rev-vdW-DF2": -0.2, "ωB97M-V": -0.25}]}, {"quantity": "the energy of the whole removal from this site by that reagent, in eV", "methods_and_checks": ["A model of a step in thermal atomic layer etching. Materials and reagents are varied systematically, so this pair needn't be a known or workable etch. Each value is the energy of its equation's right side less the left, so a large positive one is a very unfavourable step. What isn't in square brackets is a gas. Each gas is the one written molecule, though some would condense or form dimers, as those of Al and Ga do strongly. Plane-wave PAW DFT, with no zero-point terms. Learned potentials proposed the structures, r²SCAN+rVV10 converged them, and any other method is a single point on those. RPBE has no dispersion term, so can put a state that dispersion binds, as it does a large adsorbed molecule, far too high. This sort missed our check against the temperatures at which chlorosilanes and TiCl₄ begin to etch fluoride powders, which tests only an order. Over 17 cases, the energy of an atom's whole removal from one flat face in r²SCAN+rVV10 put 28 of 38 like pairs (74%) in the measured order, where the mark was 75% and chance gives 50%. Those cases rest on seven slabs, and no other ligand or sort of surface was tested. With two or more ligands on the atom, one search alone can miss a far lower form. "], "members": [{"member": "CaF₂(111)", "note": "[surface] + SiBr₄ → [vacancy] + CaFBr + SiFBr₃.", "r²SCAN+rVV10": 5.62, "HSE06-D3(BJ)": 5.59, "rev-vdW-DF2": 5.18, "RPBE": 3.98, "ωB97M-V": 5.7}, {"member": "CdF₂(111)", "note": "[surface] + SiBr₄ → [vacancy] + CdFBr + SiFBr₃.", "r²SCAN+rVV10": 3.14, "HSE06-D3(BJ)": 2.61, "rev-vdW-DF2": 2.27, "RPBE": 0.94, "ωB97M-V": 3.05}, {"member": "FeF₃(01-12) at its fivefold site", "note": "[surface] + SiBr₄ → [vacancy] + FeF₂Br + SiFBr₃. In r²SCAN+rVV10 the vacancy can heal by 0.5 eV. HSE06-D3(BJ) is less sure here.", "r²SCAN+rVV10": 3.92, "HSE06-D3(BJ)": 3.52, "rev-vdW-DF2": 2.95, "RPBE": 1.64, "ωB97M-V": 4.0}, {"member": "GaF₃(01-12) at its fivefold site", "note": "[surface] + SiBr₄ → [vacancy] + GaF₂Br + SiFBr₃. In r²SCAN+rVV10 the vacancy can heal by 1.1 eV.", "r²SCAN+rVV10": 3.64, "HSE06-D3(BJ)": 3.19, "rev-vdW-DF2": 2.7, "RPBE": 1.27, "ωB97M-V": 3.44}, {"member": "GaF₃(01-12) at its sixfold site", "note": "[surface] + SiBr₄ → [vacancy] + GaF₂Br + SiFBr₃. In r²SCAN+rVV10 the vacancy can heal by 1.0 eV.", "r²SCAN+rVV10": 3.55, "HSE06-D3(BJ)": 3.07, "rev-vdW-DF2": 2.59, "RPBE": 1.05, "ωB97M-V": 3.28}, {"member": "GaF₃(01-12) with one added GaF₃ unit", "note": "[surface] + SiBr₄ → [vacancy] + GaF₂Br + SiFBr₃.", "r²SCAN+rVV10": 1.88, "HSE06-D3(BJ)": 1.45, "rev-vdW-DF2": 1.12, "RPBE": -0.07, "ωB97M-V": 1.69}, {"member": "HfF₄(100)", "note": "[surface] + SiBr₄ → [vacancy] + HfF₃Br + SiFBr₃.", "r²SCAN+rVV10": 3.27, "HSE06-D3(BJ)": 2.93, "rev-vdW-DF2": 2.43, "RPBE": 0.56, "ωB97M-V": 3.33}, {"member": "HfF₄(100) with one added HfF₄ unit", "note": "[surface] + SiBr₄ → [vacancy] + HfF₃Br + SiFBr₃. It starts from a rebuilt surface, 0.09 eV below the prepared one in r²SCAN+rVV10, in which the Hf atom has 6 F as neighbours. HSE06-D3(BJ), rev-vdW-DF2 and above all RPBE put the prepared surface below the rebuilt one, which shifts their values wherever only one side is rebuilt.", "r²SCAN+rVV10": 1.84, "HSE06-D3(BJ)": 1.31, "rev-vdW-DF2": 1.0, "ωB97M-V": 1.91}, {"member": "InF₃(01-12)", "note": "[surface] + SiBr₄ → [vacancy] + InF₂Br + SiFBr₃.", "r²SCAN+rVV10": 3.42, "HSE06-D3(BJ)": 3.03, "rev-vdW-DF2": 2.51, "RPBE": 1.2, "ωB97M-V": 3.24}, {"member": "LaF₃(0001)", "note": "[surface] + SiBr₄ → [vacancy] + LaF₂Br + SiFBr₃.", "r²SCAN+rVV10": 5.67, "HSE06-D3(BJ)": 5.31, "rev-vdW-DF2": 4.85, "RPBE": 2.58, "ωB97M-V": 5.88}, {"member": "LiF(100)", "note": "[surface] + SiBr₄ → [vacancy] + LiBr + SiFBr₃.", "r²SCAN+rVV10": 3.11, "HSE06-D3(BJ)": 3.26, "rev-vdW-DF2": 2.93, "RPBE": 2.37, "ωB97M-V": 3.03}, {"member": "MgF₂(110)", "note": "[surface] + SiBr₄ → [vacancy] + MgFBr + SiFBr₃. In r²SCAN+rVV10 the vacancy can heal by 1.0 eV.", "r²SCAN+rVV10": 5.35, "HSE06-D3(BJ)": 5.17, "rev-vdW-DF2": 4.72, "RPBE": 3.65, "ωB97M-V": 5.11}, {"member": "ScF₃(100) at its fivefold site", "note": "[surface] + SiBr₄ → [vacancy] + ScF₂Br + SiFBr₃. In r²SCAN+rVV10 the vacancy can heal by 0.5 eV. Its own record lists a doubt.", "r²SCAN+rVV10": 4.55, "HSE06-D3(BJ)": 5.13, "rev-vdW-DF2": 4.43, "RPBE": 4.22, "ωB97M-V": 4.62}, {"member": "ScF₃(100) at its sixfold site", "note": "[surface] + SiBr₄ → [vacancy] + ScF₂Br + SiFBr₃. Its own record lists a doubt.", "r²SCAN+rVV10": 4.08, "HSE06-D3(BJ)": 4.67, "rev-vdW-DF2": 4.0, "RPBE": 3.85, "ωB97M-V": 4.13}, {"member": "SnF₄(001)", "note": "[surface] + SiBr₄ → [vacancy] + SnF₃Br + SiFBr₃.", "r²SCAN+rVV10": 3.4, "HSE06-D3(BJ)": 2.93, "rev-vdW-DF2": 2.18, "RPBE": 0.42, "ωB97M-V": 3.13}, {"member": "SrF₂(111)", "note": "[surface] + SiBr₄ → [vacancy] + SrFBr + SiFBr₃.", "r²SCAN+rVV10": 5.78, "HSE06-D3(BJ)": 5.71, "rev-vdW-DF2": 5.4, "RPBE": 4.22, "ωB97M-V": 5.84}, {"member": "YF₃(010)", "note": "[surface] + SiBr₄ → [vacancy] + YF₂Br + SiFBr₃.", "r²SCAN+rVV10": 5.95, "HSE06-D3(BJ)": 5.44, "rev-vdW-DF2": 5.15, "RPBE": 3.05, "ωB97M-V": 6.06}, {"member": "ZnF₂(110)", "note": "[surface] + SiBr₄ → [vacancy] + ZnFBr + SiFBr₃. In r²SCAN+rVV10 the vacancy can heal by 0.7 eV.", "r²SCAN+rVV10": 2.64, "HSE06-D3(BJ)": 2.26, "rev-vdW-DF2": 1.83, "ωB97M-V": 2.45}, {"member": "ZnF₂(110) with one added ZnF₂ unit", "note": "[surface] + SiBr₄ → [vacancy] + ZnFBr + SiFBr₃.", "r²SCAN+rVV10": 1.17, "HSE06-D3(BJ)": 0.83, "rev-vdW-DF2": 0.53, "RPBE": -0.53, "ωB97M-V": 1.0}, {"member": "amorphous AlF₃", "note": "[surface] + SiBr₄ → [vacancy] + AlF₂Br + SiFBr₃. Its own record lists a doubt.", "r²SCAN+rVV10": 4.06, "HSE06-D3(BJ)": 3.66, "rev-vdW-DF2": 3.45, "RPBE": 2.16, "ωB97M-V": 3.88}, {"member": "amorphous AlOF", "note": "[surface] + SiBr₄ → [vacancy] + AlF₂Br + SiFBr₃. It starts from a rebuilt surface, 0.21 eV below the prepared one in r²SCAN+rVV10, in which the Al atom has 4 F and 2 O as neighbours. An O and an F have also traded sites about 5 Å from that atom, which gives 0.05 eV of that gain. Around the vacancy, 1 of the surface's own O has changed site. That state's energy includes this, on which the methods can differ much. In r²SCAN+rVV10 the vacancy can heal by 0.8 eV. Its own record lists a doubt.", "r²SCAN+rVV10": 5.23, "HSE06-D3(BJ)": 4.97, "rev-vdW-DF2": 4.35, "RPBE": 2.53, "ωB97M-V": 5.09}, {"member": "amorphous Al₂O₃ with 7.2 F per nm²", "note": "[surface] + SiBr₄ → [vacancy] + AlF₂Br + SiFBr₃. The whole face can rebuild to a lower form. Its own record lists a doubt.", "r²SCAN+rVV10": 2.99, "HSE06-D3(BJ)": 2.95, "rev-vdW-DF2": 2.52, "RPBE": 1.49, "ωB97M-V": 2.83}, {"member": "amorphous HfF₄", "note": "[surface] + SiBr₄ → [vacancy] + HfF₃Br + SiFBr₃. Its own record lists a doubt.", "r²SCAN+rVV10": 2.62, "HSE06-D3(BJ)": 2.43, "rev-vdW-DF2": 1.96, "ωB97M-V": 2.69}, {"member": "amorphous HfOF₂", "note": "[surface] + SiBr₄ → [vacancy] + HfF₃Br + SiFBr₃. It starts from a rebuilt surface, 0.24 eV below the prepared one in r²SCAN+rVV10, in which the Hf atom has moved 2.1 Å and has 6 F and 1 O as neighbours. Its own record lists a doubt.", "r²SCAN+rVV10": 2.82, "HSE06-D3(BJ)": 2.35, "rev-vdW-DF2": 1.99, "RPBE": -0.02, "ωB97M-V": 2.93}, {"member": "amorphous HfO₂ with 6.7 F per nm²", "note": "[surface] + SiBr₄ → [vacancy] + HfF₃Br + SiFBr₃. It starts from a rebuilt surface, 0.21 eV below the prepared one in r²SCAN+rVV10, in which the Hf atom has 5 F and 1 O as neighbours. An O and an F beside that atom have traded sites. Around the vacancy, 1 of the surface's own O has changed site. That state's energy includes this, on which the methods can differ much. The whole face can rebuild to a lower form. Its own record lists a doubt.", "r²SCAN+rVV10": 4.15, "HSE06-D3(BJ)": 3.97, "rev-vdW-DF2": 3.37, "RPBE": 1.73, "ωB97M-V": 4.3}, {"member": "amorphous ZrF₄", "note": "[surface] + SiBr₄ → [vacancy] + ZrF₃Br + SiFBr₃. Its own record lists a doubt.", "r²SCAN+rVV10": 2.6, "HSE06-D3(BJ)": 2.45, "rev-vdW-DF2": 2.14, "ωB97M-V": 2.65}, {"member": "fluorinated bixbyite In₂O₃(111), with 3.4 F per nm²", "note": "[surface] + SiBr₄ → [vacancy] + InF₂Br + SiFBr₃.", "r²SCAN+rVV10": 5.21, "HSE06-D3(BJ)": 4.79, "rev-vdW-DF2": 4.2, "RPBE": 2.59, "ωB97M-V": 5.24}, {"member": "fluorinated monoclinic HfO₂(-111), with 18.3 F per nm²", "note": "[surface] + SiBr₄ → [vacancy] + HfF₃Br + SiFBr₃. It starts from a rebuilt surface, 1.19 eV below the prepared one in r²SCAN+rVV10, in which the Hf atom has already come out onto the surface, 6.3 Å from its site, and has 6 F as neighbours. An O and an F have also traded sites 8 Å from that atom, which gives 0.2 eV of that gain. The whole face can rebuild to a lower form. Its own record lists a doubt.", "r²SCAN+rVV10": 2.4, "HSE06-D3(BJ)": 2.29, "rev-vdW-DF2": 1.93, "RPBE": 0.78, "ωB97M-V": 2.51}, {"member": "fluorinated monoclinic ZrO₂(-111), with 18.0 F per nm²", "note": "[surface] + SiBr₄ → [vacancy] + ZrF₃Br + SiFBr₃. It starts from a rebuilt surface, 0.85 eV below the prepared one in r²SCAN+rVV10, in which the Zr atom has already come out onto the surface, 6.4 Å from its site, and has 6 F as neighbours. An O and an F have also traded sites 8 Å from that atom, which gives 0.2 eV of that gain. The whole face can rebuild to a lower form. Its own record lists a doubt.", "r²SCAN+rVV10": 2.29, "HSE06-D3(BJ)": 2.18, "rev-vdW-DF2": 1.85, "RPBE": 0.66, "ωB97M-V": 2.38}, {"member": "fluorinated rutile SnO₂(110), with 9.3 F per nm²", "note": "[surface] + SiBr₄ → [vacancy] + SnF₃Br + SiFBr₃. Its own record lists a doubt.", "r²SCAN+rVV10": 4.79, "HSE06-D3(BJ)": 4.62, "rev-vdW-DF2": 3.59, "RPBE": 1.62, "ωB97M-V": 4.82}, {"member": "fluorinated wurtzite ZnO(10-10), with 11.9 F per nm²", "note": "[surface] + SiBr₄ → [vacancy] + ZnFBr + SiFBr₃. Around the vacancy, 1 of the surface's own O has changed site. That state's energy includes this, on which the methods can differ much. The whole face can rebuild to a lower form.", "r²SCAN+rVV10": 1.38, "HSE06-D3(BJ)": 1.27, "rev-vdW-DF2": 0.95, "RPBE": 0.16, "ωB97M-V": 1.28}, {"member": "fluorinated α-Al₂O₃(0001), with 10.2 F per nm²", "note": "[surface] + SiBr₄ → [vacancy] + AlF₂Br + SiFBr₃. It starts from a rebuilt surface, 0.97 eV below the prepared one in r²SCAN+rVV10, in which the Al atom has moved 5.5 Å and has 3 F and 3 O as neighbours. Its own record lists a doubt.", "r²SCAN+rVV10": 4.12, "HSE06-D3(BJ)": 4.02, "rev-vdW-DF2": 3.65, "RPBE": 2.59, "ωB97M-V": 3.98}, {"member": "fluorinated α-Al₂O₃(0001), with 15.3 F per nm²", "note": "[surface] + SiBr₄ → [vacancy] + AlF₂Br + SiFBr₃. Its own record lists a doubt.", "r²SCAN+rVV10": 4.52, "HSE06-D3(BJ)": 4.34, "rev-vdW-DF2": 3.77, "RPBE": 2.18, "ωB97M-V": 4.35}, {"member": "fluorinated β-Ga₂O₃(010), with 11.6 F per nm²", "note": "[surface] + SiBr₄ → [vacancy] + GaF₂Br + SiFBr₃. In r²SCAN+rVV10 the vacancy can heal by 1.2 eV. The whole face can rebuild to a lower form.", "r²SCAN+rVV10": 3.85, "HSE06-D3(BJ)": 3.31, "rev-vdW-DF2": 2.95, "RPBE": 1.2, "ωB97M-V": 3.79}, {"member": "α-AlF₃(01-12) at its fivefold site", "note": "[surface] + SiBr₄ → [vacancy] + AlF₂Br + SiFBr₃. In r²SCAN+rVV10 the vacancy can heal by 0.7 eV.", "r²SCAN+rVV10": 5.36, "HSE06-D3(BJ)": 4.97, "rev-vdW-DF2": 4.52, "RPBE": 2.97, "ωB97M-V": 5.14}, {"member": "α-AlF₃(01-12) at its sixfold site", "note": "[surface] + SiBr₄ → [vacancy] + AlF₂Br + SiFBr₃. In r²SCAN+rVV10 the vacancy can heal by 0.8 eV.", "r²SCAN+rVV10": 5.43, "HSE06-D3(BJ)": 5.04, "rev-vdW-DF2": 4.58, "RPBE": 3.05, "ωB97M-V": 5.2}, {"member": "α-AlF₃(01-12) with one added AlF₃ unit", "note": "[surface] + SiBr₄ → [vacancy] + AlF₂Br + SiFBr₃.", "r²SCAN+rVV10": 3.18, "HSE06-D3(BJ)": 2.93, "rev-vdW-DF2": 2.62, "RPBE": 1.55, "ωB97M-V": 2.99}, {"member": "α-AlF₃(11-20)", "note": "[surface] + SiBr₄ → [vacancy] + AlF₂Br + SiFBr₃. In r²SCAN+rVV10 the vacancy can heal by 0.9 eV.", "r²SCAN+rVV10": 3.95, "HSE06-D3(BJ)": 3.64, "rev-vdW-DF2": 3.29, "RPBE": 1.97, "ωB97M-V": 3.73}, {"member": "β-PbF₂(111)", "note": "[surface] + SiBr₄ → [vacancy] + PbFBr + SiFBr₃. With a first anionic ligand this site rebuilds locally, which in three cases gained only 0.1 to 0.2 eV in r²SCAN+rVV10. The other methods probably differ mostly over that, and not over the exchange. The vacancy rebuilds likewise. The whole face can rebuild to a lower form. Its own record lists a doubt.", "r²SCAN+rVV10": 1.71, "HSE06-D3(BJ)": 2.12, "rev-vdW-DF2": 2.29, "RPBE": 1.93, "ωB97M-V": 1.79}, {"member": "β-ZrF₄(-111)", "note": "[surface] + SiBr₄ → [vacancy] + ZrF₃Br + SiFBr₃.", "r²SCAN+rVV10": 2.37, "HSE06-D3(BJ)": 2.14, "rev-vdW-DF2": 1.77, "RPBE": 0.3, "ωB97M-V": 2.42}, {"member": "β-ZrF₄(100)", "note": "[surface] + SiBr₄ → [vacancy] + ZrF₃Br + SiFBr₃.", "r²SCAN+rVV10": 3.08, "HSE06-D3(BJ)": 2.82, "rev-vdW-DF2": 2.31, "RPBE": 0.42, "ωB97M-V": 3.17}, {"member": "β-ZrF₄(100) with one added ZrF₄ unit", "note": "[surface] + SiBr₄ → [vacancy] + ZrF₃Br + SiFBr₃. It starts from a rebuilt surface, 0.06 eV below the prepared one in r²SCAN+rVV10, in which the Zr atom has 6 F as neighbours. HSE06-D3(BJ), rev-vdW-DF2 and above all RPBE put the prepared surface below the rebuilt one, which shifts their values wherever only one side is rebuilt.", "r²SCAN+rVV10": 1.73, "HSE06-D3(BJ)": 1.26, "ωB97M-V": 1.79}]}]}